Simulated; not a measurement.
{"material": "Tl in Ti at 600 K", "family": "solutes at the grain boundaries of liners, plugs and other chip metals", "design": {"metal": "Ti", "solute": "Tl", "kelvin": 600}, "subject": "A solute's segregation to high-angle grain boundaries of a metal", "method": "The DFT code: r²SCAN with PAW at 420 eV and Gaussian smearing of 0.2 eV, extrapolated to none, with spin where the host is Co, and a starting spin on solutes that may keep one. One solute lies in a crystal of 96 to 128 atoms, or at one of three high-angle boundaries in a periodic bicrystal of 80 to 112. The learned potential PET-OMat (or PET-MAD, for Ti, and for O and F in Co, Mo and W) picks up to four sites at each, and DFT relaxes them. The boundaries' widths, the harmonic vibrations and the thermal expansion come from such a potential. White and Coghlan's isotherm combines the sites. Each energy is corrected, from DFT's stress, for the strain that the cell would release if the grain could swell or the boundary widen. The boundary's stiffness is the potential's.", "check_against_measurements": {"summary": "No usable free energy of one solute was found measured in any of these metals, so the checks are on others. On fourteen pairs in Cu, Ni, Al, Pt and Nb, the change between two solutes was 0.28 eV off, against 0.46 for predicting no change, and on ten in Fe it was 0.55 against 0.35, mostly since P and S were 1.1 and 0.7 eV too strong, with nearly every large change in the right direction. The measured values were about 0.6 of ours, so the error grows with the strength. Four pairs in hcp metals were checked, which is too few for a verdict. Ca and Y in Mg (−0.37 and −0.25 eV) were near the −0.32 and −0.27 that we derived from single boundaries' profiles (Mouhib 2024, whose own value from the peak is about −0.16, and Robson 2016). Co and Cr in Zr were too strong by 1.2 and 0.5 eV, against tracer diffusion's −0.07 and 0 (Corvalán Moya 2007), and the cause is unchecked. In an as-grown Ru film, which needn't be at equilibrium, one impurity that segregates in our calculation wasn't enriched at the boundaries (Wang and co-workers). Nothing checks the deepest site or the added volume, and the clean boundaries' energies, which the reports print, failed a check against hot metals, by threefold in W and Mo.", "properties": {"free energy of segregation to the boundaries": {"bar": "unchecked", "least_change_taken_as_resolved": "0.7 eV"}}, "failed": {"a clean boundary's energy": "an error in a change of 0.60 in the logarithm, against a bar of 0.30 and 0.50 for predicting no change"}}, "limits": "Three ordered boundaries stand for a polycrystal's. The sites fill independently, so solutes neither attract nor repel one another, beyond their own images 5 to 10 Å away. Whether the solute would dissolve or precipitate isn't tested. A site is set aside if the boundary rebuilds around it and stays so without the solute. In the small cell one grain can slide about 1 Å towards a solute. Such sites are kept, and their number is rough. A solute with no preference comes out near −0.05 eV, since the sites that are counted can make several monolayers. The boundaries in Ti, hcp Co and Au include twins or other boundaries of low energy, since some that are more general rebuild in the potential. r²SCAN in the DFT code gives hcp Co a fault of −75 mJ/m², against a measured 27 (Korner 1983), and magnetises Pd, which is held nonmagnetic here. The causes are unchecked. A solute with spin starts from one state in each cell, and no lower one is sought. In test cells of non-magnetic metals, of which only Cu's had a grain boundary, other starts lowered none by more than 0.13 eV, except Co in Au (0.7 eV). At the twist boundaries of Ti and hcp Co, the k-mesh lacks some of the cell's symmetry along its long axis, which the DFT code may warn of. The effect wasn't measured.", "values": [{"property": "volume that one dissolved atom adds", "value": 4.561, "unit": "Å³"}, {"property": "free energy of segregation to the boundaries", "value": -0.37, "unit": "eV"}, {"property": "segregation energy at the deepest site that was calculated", "value": -0.432, "unit": "eV"}], "free_energy_of_segregation_eV_by_kelvin": {"400": -0.387, "500": -0.378, "600": -0.37, "700": -0.366, "800": -0.367, "900": -0.371}, "report": "Ti is hcp here, with a = 2.935 Å, c = 4.637 Å and a bulk modulus of 118 GPa.\nIn the grain, Tl (in place of one Ti, 12 neighbours at 2.92–2.96 Å and the next at 4.16) changes the volume by +4.56 Å³, or +26% of one Ti atom's. The learned potential PET-MAD relaxed that cell, and r²SCAN relaxed it further.\nThe energy to move one Tl from the grain to each site, without vibrations, so that a negative one attracts it. The learned potential PET-MAD picked and first relaxed these sites, and r²SCAN in the DFT code relaxed them further wherever its forces asked for that. A site's number names a place in that clean boundary, and is the same for every solute in this metal. Its count can take in other sites that are nearly alike.\n  Σ13(31-40) tilt, clean 0.84 J/m² at 0 K:\n    -0.06 eV, counted as 2.0 sites/nm² (in place of one Ti, 0.0 Å from site 17, 12 neighbours at 2.79–3.06 Å and the next at 4.07)\n    -0.01 eV, counted as 2.0 sites/nm² (in place of one Ti, 0.0 Å from site 14, 12 neighbours at 2.75–3.12 Å and the next at 4.07)\n    +0.06 eV, counted as 2.0 sites/nm² (in place of one Ti, 0.1 Å from site 16, 12 neighbours at 2.78–3.04 Å and the next at 4.06)\n  (10-11) twin, clean 0.12 J/m² at 0 K:\n    -0.16 eV, counted as 6.4 sites/nm² (in place of one Ti, 0.1 Å from site 5, with like sites only 2.82 Å apart, 12 neighbours at 2.81–3.04 Å and the next at 4.09)\n    -0.01 eV, counted as 12.9 sites/nm² (in place of one Ti, 0.0 Å from site 8, with like sites only 2.88 Å apart, 12 neighbours at 2.87–2.99 Å and the next at 4.13)\n    +0.01 eV, counted as 25.8 sites/nm² (in place of one Ti, 0.0 Å from site 8, with like sites only 2.86 Å apart, 12 neighbours at 2.88–2.96 Å and the next at 4.13)\n  Σ7(0001) twist, clean 0.39 J/m² at 0 K:\n    -0.43 eV, counted as 23.0 sites/nm² (in place of one Ti, 0.1 Å from site 3, with like sites only 2.95 Å apart, 12 neighbours at 2.83–3.06 Å and the next at 4.03)\n    -0.10 eV, counted as 19.1 sites/nm² (in place of one Ti, 0.0 Å from site 7, with like sites only 2.86 Å apart, 12 neighbours at 2.94–2.98 Å and the next at 4.12)\n    +0.04 eV, counted as 15.3 sites/nm² (in place of one Ti, 0.0 Å from site 5, 12 neighbours at 2.91–2.97 Å and the next at 4.08)\nTo the three boundaries together, at 600 K and a quarter of a monolayer, the free energy of segregation is -0.37 eV. It would be -0.39 without the vibrations and thermal expansion, which are the learned potential's, on the structures that it relaxed.\nThe isotherm gives every solute a lone atom's energy, even on neighbouring sites. If only every second one could fill where like sites are marked as close, and no site but those listed, the free energy would be -0.32 eV.", "cells": [{"cell": "clean grain", "k_mesh": [5, 5, 4], "energy_eV": -240419.26746947475, "stress_GPa": [[-0.0823, -0.0, 0.0], [-0.0, -0.0823, 0.0], [0.0, 0.0, -0.0944]], "total_site_moment_bohr_magnetons": 0.0, "start_made_by": "the ideal lattice", "start_angstrom": {"symbols": ["Ti", "Ti", "Ti", "Ti", "Ti", "Ti", "Ti", "Ti", "Ti", "Ti", "Ti", "Ti", "Ti", "Ti", "Ti", "Ti", "Ti", "Ti", "Ti", "Ti", "Ti", "Ti", "Ti", "Ti", "Ti", "Ti", "Ti", "Ti", "Ti", "Ti", "Ti", "Ti", "Ti", "Ti", "Ti", "Ti", "Ti", "Ti", "Ti", "Ti", "Ti", "Ti", "Ti", "Ti", "Ti", "Ti", "Ti", "Ti", "Ti", "Ti", "Ti", "Ti", "Ti", "Ti", "Ti", "Ti", "Ti", "Ti", "Ti", "Ti", "Ti", "Ti", "Ti", "Ti", "Ti", "Ti", "Ti", "Ti", "Ti", "Ti", "Ti", "Ti", "Ti", "Ti", "Ti", "Ti", "Ti", "Ti", "Ti", "Ti", "Ti", "Ti", "Ti", "Ti", "Ti", "Ti", "Ti", "Ti", "Ti", "Ti", "Ti", "Ti", "Ti", "Ti", "Ti", "Ti"], "cell": [[11.7404, 0.0, 0.0], [-5.8702, 10.167485, 0.0], [0.0, 0.0, 13.9107]], "positions": [[0.0, 0.0, 0.0], [0.0, 1.694581, 2.31845], [0.0, 0.0, 4.6369], [0.0, 1.694581, 6.95535], [0.0, 0.0, 9.2738], [0.0, 1.694581, 11.59225], [-1.46755, 2.541871, 0.0], [-1.46755, 4.236452, 2.31845], [-1.46755, 2.541871, 4.6369], [-1.46755, 4.236452, 6.95535], [-1.46755, 2.541871, 9.2738], [-1.46755, 4.236452, 11.59225], [-2.9351, 5.083742, 0.0], [-2.9351, 6.778323, 2.31845], [-2.9351, 5.083742, 4.6369], [-2.9351, 6.778323, 6.95535], [-2.9351, 5.083742, 9.2738], [-2.9351, 6.778323, 11.59225], [-4.40265, 7.625613, 0.0], [-4.40265, 9.320194, 2.31845], [-4.40265, 7.625613, 4.6369], [-4.40265, 9.320194, 6.95535], [-4.40265, 7.625613, 9.2738], [-4.40265, 9.320194, 11.59225], [2.9351, 0.0, 0.0], [2.9351, 1.694581, 2.31845], [2.9351, 0.0, 4.6369], [2.9351, 1.694581, 6.95535], [2.9351, 0.0, 9.2738], [2.9351, 1.694581, 11.59225], [1.46755, 2.541871, 0.0], [1.46755, 4.236452, 2.31845], [1.46755, 2.541871, 4.6369], [1.46755, 4.236452, 6.95535], [1.46755, 2.541871, 9.2738], [1.46755, 4.236452, 11.59225], [0.0, 5.083742, 0.0], [0.0, 6.778323, 2.31845], [0.0, 5.083742, 4.6369], [0.0, 6.778323, 6.95535], [0.0, 5.083742, 9.2738], [0.0, 6.778323, 11.59225], [-1.46755, 7.625613, 0.0], [-1.46755, 9.320194, 2.31845], [-1.46755, 7.625613, 4.6369], [-1.46755, 9.320194, 6.95535], [-1.46755, 7.625613, 9.2738], [-1.46755, 9.320194, 11.59225], [5.8702, 0.0, 0.0], [5.8702, 1.694581, 2.31845], [5.8702, 0.0, 4.6369], [5.8702, 1.694581, 6.95535], [5.8702, 0.0, 9.2738], [5.8702, 1.694581, 11.59225], [4.40265, 2.541871, 0.0], [4.40265, 4.236452, 2.31845], [4.40265, 2.541871, 4.6369], [4.40265, 4.236452, 6.95535], [4.40265, 2.541871, 9.2738], [4.40265, 4.236452, 11.59225], [2.9351, 5.083742, 0.0], [2.9351, 6.778323, 2.31845], [2.9351, 5.083742, 4.6369], [2.9351, 6.778323, 6.95535], [2.9351, 5.083742, 9.2738], [2.9351, 6.778323, 11.59225], [1.46755, 7.625613, 0.0], [1.46755, 9.320194, 2.31845], [1.46755, 7.625613, 4.6369], [1.46755, 9.320194, 6.95535], [1.46755, 7.625613, 9.2738], [1.46755, 9.320194, 11.59225], [8.8053, 0.0, 0.0], [8.8053, 1.694581, 2.31845], [8.8053, 0.0, 4.6369], [8.8053, 1.694581, 6.95535], [8.8053, 0.0, 9.2738], [8.8053, 1.694581, 11.59225], [7.33775, 2.541871, 0.0], [7.33775, 4.236452, 2.31845], [7.33775, 2.541871, 4.6369], [7.33775, 4.236452, 6.95535], [7.33775, 2.541871, 9.2738], [7.33775, 4.236452, 11.59225], [5.8702, 5.083742, 0.0], [5.8702, 6.778323, 2.31845], [5.8702, 5.083742, 4.6369], [5.8702, 6.778323, 6.95535], [5.8702, 5.083742, 9.2738], [5.8702, 6.778323, 11.59225], [4.40265, 7.625613, 0.0], [4.40265, 9.320194, 2.31845], [4.40265, 7.625613, 4.6369], [4.40265, 9.320194, 6.95535], [4.40265, 7.625613, 9.2738], [4.40265, 9.320194, 11.59225]]}, "relaxed_by_dft_angstrom": {"symbols": ["Ti", "Ti", "Ti", "Ti", "Ti", "Ti", "Ti", "Ti", "Ti", "Ti", "Ti", "Ti", "Ti", "Ti", "Ti", "Ti", "Ti", "Ti", "Ti", "Ti", "Ti", "Ti", "Ti", "Ti", "Ti", "Ti", "Ti", "Ti", "Ti", "Ti", "Ti", "Ti", "Ti", "Ti", "Ti", "Ti", "Ti", "Ti", "Ti", "Ti", "Ti", "Ti", "Ti", "Ti", "Ti", "Ti", "Ti", "Ti", "Ti", "Ti", "Ti", "Ti", "Ti", "Ti", "Ti", "Ti", "Ti", "Ti", "Ti", "Ti", "Ti", "Ti", "Ti", "Ti", "Ti", "Ti", "Ti", "Ti", "Ti", "Ti", "Ti", "Ti", "Ti", "Ti", "Ti", "Ti", "Ti", "Ti", "Ti", "Ti", "Ti", "Ti", "Ti", "Ti", "Ti", "Ti", "Ti", "Ti", "Ti", "Ti", "Ti", "Ti", "Ti", "Ti", "Ti", "Ti"], "cell": [[11.7404, 0.0, 0.0], [-5.8702, 10.167485, 0.0], [0.0, 0.0, 13.9107]], "positions": [[-0.0, -0.0, -0.0], [0.0, 1.694581, 2.31845], [-0.0, -0.0, 4.6369], [0.0, 1.694581, 6.95535], [-0.0, -0.0, 9.2738], [0.0, 1.694581, 11.59225], [-1.46755, 2.541871, -0.0], [-1.46755, 4.236452, 2.31845], [-1.46755, 2.541871, 4.6369], [-1.46755, 4.236452, 6.95535], [-1.46755, 2.541871, 9.2738], [-1.46755, 4.236452, 11.59225], [-2.9351, 5.083742, -0.0], [-2.9351, 6.778323, 2.31845], [-2.9351, 5.083742, 4.6369], [-2.9351, 6.778323, 6.95535], [-2.9351, 5.083742, 9.2738], [-2.9351, 6.778323, 11.59225], [-4.40265, 7.625613, -0.0], [-4.40265, 9.320194, 2.31845], [-4.40265, 7.625613, 4.6369], [-4.40265, 9.320194, 6.95535], [-4.40265, 7.625613, 9.2738], [-4.40265, 9.320194, 11.59225], [2.9351, -0.0, -0.0], [2.9351, 1.694581, 2.31845], [2.9351, -0.0, 4.6369], [2.9351, 1.694581, 6.95535], [2.9351, -0.0, 9.2738], [2.9351, 1.694581, 11.59225], [1.46755, 2.541871, -0.0], [1.46755, 4.236452, 2.31845], [1.46755, 2.541871, 4.6369], [1.46755, 4.236452, 6.95535], [1.46755, 2.541871, 9.2738], [1.46755, 4.236452, 11.59225], [-0.0, 5.083742, -0.0], [-0.0, 6.778323, 2.31845], [-0.0, 5.083742, 4.6369], [-0.0, 6.778323, 6.95535], [-0.0, 5.083742, 9.2738], [-0.0, 6.778323, 11.59225], [-1.46755, 7.625613, -0.0], [-1.46755, 9.320194, 2.31845], [-1.46755, 7.625613, 4.6369], [-1.46755, 9.320194, 6.95535], [-1.46755, 7.625613, 9.2738], [-1.46755, 9.320194, 11.59225], [5.8702, -0.0, -0.0], [5.8702, 1.694581, 2.31845], [5.8702, -0.0, 4.6369], [5.8702, 1.694581, 6.95535], [5.8702, -0.0, 9.2738], [5.8702, 1.694581, 11.59225], [4.40265, 2.541871, -0.0], [4.40265, 4.236452, 2.31845], [4.40265, 2.541871, 4.6369], [4.40265, 4.236452, 6.95535], [4.40265, 2.541871, 9.2738], [4.40265, 4.236452, 11.59225], [2.9351, 5.083742, -0.0], [2.9351, 6.778323, 2.31845], [2.9351, 5.083742, 4.6369], [2.9351, 6.778323, 6.95535], [2.9351, 5.083742, 9.2738], [2.9351, 6.778323, 11.59225], [1.46755, 7.625613, -0.0], [1.46755, 9.320194, 2.31845], [1.46755, 7.625613, 4.6369], [1.46755, 9.320194, 6.95535], [1.46755, 7.625613, 9.2738], [1.46755, 9.320194, 11.59225], [8.8053, -0.0, -0.0], [8.8053, 1.694581, 2.31845], [8.8053, -0.0, 4.6369], [8.8053, 1.694581, 6.95535], [8.8053, -0.0, 9.2738], [8.8053, 1.694581, 11.59225], [7.33775, 2.541871, -0.0], [7.33775, 4.236452, 2.31845], [7.33775, 2.541871, 4.6369], [7.33775, 4.236452, 6.95535], [7.33775, 2.541871, 9.2738], [7.33775, 4.236452, 11.59225], [5.8702, 5.083742, -0.0], [5.8702, 6.778323, 2.31845], [5.8702, 5.083742, 4.6369], [5.8702, 6.778323, 6.95535], [5.8702, 5.083742, 9.2738], [5.8702, 6.778323, 11.59225], [4.40265, 7.625613, -0.0], [4.40265, 9.320194, 2.31845], [4.40265, 7.625613, 4.6369], [4.40265, 9.320194, 6.95535], [4.40265, 7.625613, 9.2738], [4.40265, 9.320194, 11.59225]]}}, {"cell": "grain with one Tl", "site": "in place of one Ti, 12 neighbours at 2.92–2.96 Å and the next at 4.16", "energy_from_the_grain_eV": 0.0, "k_mesh": [5, 5, 4], "energy_eV": -249373.36090889762, "stress_GPa": [[-0.2956, -0.0, -0.0], [-0.0, -0.2956, -0.0], [-0.0, -0.0, -0.6361]], "total_site_moment_bohr_magnetons": 0.0, "start_made_by": "relaxation in the learned potential PET-MAD", "start_angstrom": {"symbols": ["Tl", "Ti", "Ti", "Ti", "Ti", "Ti", "Ti", "Ti", "Ti", "Ti", "Ti", "Ti", "Ti", "Ti", "Ti", "Ti", "Ti", "Ti", "Ti", "Ti", "Ti", "Ti", "Ti", "Ti", "Ti", "Ti", "Ti", "Ti", "Ti", "Ti", "Ti", "Ti", "Ti", "Ti", "Ti", "Ti", "Ti", "Ti", "Ti", "Ti", "Ti", "Ti", "Ti", "Ti", "Ti", "Ti", "Ti", "Ti", "Ti", "Ti", "Ti", "Ti", "Ti", "Ti", "Ti", "Ti", "Ti", "Ti", "Ti", "Ti", "Ti", "Ti", "Ti", "Ti", "Ti", "Ti", "Ti", "Ti", "Ti", "Ti", "Ti", "Ti", "Ti", "Ti", "Ti", "Ti", "Ti", "Ti", "Ti", "Ti", "Ti", "Ti", "Ti", "Ti", "Ti", "Ti", "Ti", "Ti", "Ti", "Ti", "Ti", "Ti", "Ti", "Ti", "Ti", "Ti"], "cell": [[11.7404, 0.0, 0.0], [-5.8702, 10.167485, 0.0], [0.0, 0.0, 13.9107]], "positions": [[0.000944, 0.003896, 0.004883], [0.000944, 1.716763, 2.365786], [0.000944, 0.003896, 4.611965], [0.000944, 1.692805, 6.960233], [0.000944, 0.003896, 9.308501], [0.000944, 1.716763, 11.55468], [-1.520338, 2.545059, 0.004883], [-1.465887, 4.231379, 2.323212], [-1.463889, 2.548454, 4.65134], [-1.462807, 4.244576, 6.960233], [-1.463889, 2.548454, 9.269126], [-1.465887, 4.231379, 11.597254], [-2.91828, 5.096804, 0.004883], [-2.941564, 6.787327, 2.323212], [-2.937903, 5.085475, 4.640829], [-2.928595, 6.783396, 6.960233], [-2.937903, 5.085475, 9.279637], [-2.941564, 6.787327, 11.597254], [-4.429185, 7.583331, 0.004883], [-4.38587, 9.314948, 2.365786], [-4.39802, 7.63052, 4.65134], [-4.406618, 9.326927, 6.960233], [-4.39802, 7.63052, 9.269126], [-4.38587, 9.314948, 11.55468], [2.962297, 0.050783, 0.004883], [2.958126, 1.711226, 2.352787], [2.937012, 0.000199, 4.65134], [2.939139, 1.700264, 6.960233], [2.937012, 0.000199, 9.269126], [2.958126, 1.711226, 11.567679], [1.522226, 2.545059, 0.004883], [1.467775, 4.231379, 2.323212], [1.465777, 2.548454, 4.65134], [1.464695, 4.244576, 6.960233], [1.465777, 2.548454, 9.269126], [1.467775, 4.231379, 11.597254], [0.000944, 5.051117, 0.004883], [0.000944, 6.782219, 2.303115], [0.000944, 5.090544, 4.636003], [0.000944, 6.782219, 6.960233], [0.000944, 5.090544, 9.284463], [0.000944, 6.782219, 11.617351], [-1.498234, 7.647771, 0.004883], [-1.474733, 9.327953, 2.323212], [-1.46409, 7.628057, 4.636003], [-1.464844, 9.318686, 6.960233], [-1.46409, 7.628057, 9.284463], [-1.474733, 9.327953, 11.597254], [5.871144, -0.014435, 0.004883], [5.871144, 1.698551, 2.31746], [5.871144, 0.008223, 4.640829], [5.871144, 1.69439, 6.960233], [5.871144, 0.008223, 9.279637], [5.871144, 1.698551, 11.603006], [4.39418, 2.540332, 0.004883], [4.403658, 4.240311, 2.31746], [4.411265, 2.550196, 4.64921], [4.400054, 4.242392, 6.960233], [4.411265, 2.550196, 9.271256], [4.403658, 4.240311, 11.603006], [2.920169, 5.096804, 0.004883], [2.943453, 6.787327, 2.323212], [2.939791, 5.085475, 4.640829], [2.930483, 6.783396, 6.960233], [2.939791, 5.085475, 9.279637], [2.943453, 6.787327, 11.597254], [1.500123, 7.647771, 0.004883], [1.476621, 9.327953, 2.323212], [1.465978, 7.628057, 4.636003], [1.466732, 9.318686, 6.960233], [1.465978, 7.628057, 9.284463], [1.476621, 9.327953, 11.597254], [8.779991, 0.050783, 0.004883], [8.784162, 1.711226, 2.352787], [8.805276, 0.000199, 4.65134], [8.80315, 1.700264, 6.960233], [8.805276, 0.000199, 9.269126], [8.784162, 1.711226, 11.567679], [7.348108, 2.540332, 0.004883], [7.33863, 4.240311, 2.31746], [7.331024, 2.550196, 4.64921], [7.342234, 4.242392, 6.960233], [7.331024, 2.550196, 9.271256], [7.33863, 4.240311, 11.603006], [5.871144, 5.098509, 0.004883], [5.871144, 6.756722, 2.352787], [5.871144, 5.078782, 4.64921], [5.871144, 6.778646, 6.960233], [5.871144, 5.078782, 9.271256], [5.871144, 6.756722, 11.567679], [4.431073, 7.583331, 0.004883], [4.387758, 9.314948, 2.365786], [4.399908, 7.63052, 4.65134], [4.408506, 9.326927, 6.960233], [4.399908, 7.63052, 9.269126], [4.387758, 9.314948, 11.55468]]}, "relaxed_by_dft_angstrom": {"symbols": ["Tl", "Ti", "Ti", "Ti", "Ti", "Ti", "Ti", "Ti", "Ti", "Ti", "Ti", "Ti", "Ti", "Ti", "Ti", "Ti", "Ti", "Ti", "Ti", "Ti", "Ti", "Ti", "Ti", "Ti", "Ti", "Ti", "Ti", "Ti", "Ti", "Ti", "Ti", "Ti", "Ti", "Ti", "Ti", "Ti", "Ti", "Ti", "Ti", "Ti", "Ti", "Ti", "Ti", "Ti", "Ti", "Ti", "Ti", "Ti", "Ti", "Ti", "Ti", "Ti", "Ti", "Ti", "Ti", "Ti", "Ti", "Ti", "Ti", "Ti", "Ti", "Ti", "Ti", "Ti", "Ti", "Ti", "Ti", "Ti", "Ti", "Ti", "Ti", "Ti", "Ti", "Ti", "Ti", "Ti", "Ti", "Ti", "Ti", "Ti", "Ti", "Ti", "Ti", "Ti", "Ti", "Ti", "Ti", "Ti", "Ti", "Ti", "Ti", "Ti", "Ti", "Ti", "Ti", "Ti"], "cell": [[11.7404, 0.0, 0.0], [-5.8702, 10.167485, 0.0], [0.0, 0.0, 13.9107]], "positions": [[0.000944, 0.003896, 0.004883], [0.000944, 1.724815, 2.368734], [0.000944, 0.003896, 4.60075], [0.000944, 1.684266, 6.960233], [0.000944, 0.003896, 9.319716], [0.000944, 1.724815, 11.551732], [-1.505071, 2.549943, 0.004883], [-1.473199, 4.23636, 2.332486], [-1.464411, 2.54708, 4.653731], [-1.462157, 4.245603, 6.960233], [-1.464411, 2.54708, 9.266735], [-1.473199, 4.23636, 11.58798], [-2.929451, 5.090355, 0.004883], [-2.940907, 6.778504, 2.332486], [-2.93848, 5.085142, 4.645111], [-2.92738, 6.783445, 6.960233], [-2.93848, 5.085142, 9.275355], [-2.940907, 6.778504, 11.58798], [-4.417322, 7.594111, 0.004883], [-4.378896, 9.310922, 2.368734], [-4.399472, 7.630755, 4.653731], [-4.414013, 9.331196, 6.960233], [-4.399472, 7.630755, 9.266735], [-4.378896, 9.310922, 11.551732], [2.958893, 0.03512, 0.004883], [2.96598, 1.71576, 2.36217], [2.936083, 0.001339, 4.653731], [2.93931, 1.700363, 6.960233], [2.936083, 0.001339, 9.266735], [2.96598, 1.71576, 11.558296], [1.506959, 2.549943, 0.004883], [1.475087, 4.23636, 2.332486], [1.466299, 2.54708, 4.653731], [1.464045, 4.245603, 6.960233], [1.466299, 2.54708, 9.266735], [1.475087, 4.23636, 11.58798], [0.000944, 5.069578, 0.004883], [0.000944, 6.782219, 2.303492], [0.000944, 5.09299, 4.635119], [0.000944, 6.782219, 6.960233], [0.000944, 5.09299, 9.285347], [0.000944, 6.782219, 11.616974], [-1.482247, 7.63854, 0.004883], [-1.466763, 9.331795, 2.332486], [-1.461971, 7.626834, 4.635119], [-1.464279, 9.31761, 6.960233], [-1.461971, 7.626834, 9.285347], [-1.466763, 9.331795, 11.58798], [5.871144, -0.001537, 0.004883], [5.871144, 1.706446, 2.32516], [5.871144, 0.008889, 4.645111], [5.871144, 1.694133, 6.960233], [5.871144, 0.008889, 9.275355], [5.871144, 1.706446, 11.595306], [4.414552, 2.552094, 0.004883], [4.410495, 4.236364, 2.32516], [4.408854, 2.548804, 4.653516], [4.399833, 4.24252, 6.960233], [4.408854, 2.548804, 9.26695], [4.410495, 4.236364, 11.595306], [2.931339, 5.090355, 0.004883], [2.942795, 6.778504, 2.332486], [2.940368, 5.085142, 4.645111], [2.929268, 6.783445, 6.960233], [2.940368, 5.085142, 9.275355], [2.942795, 6.778504, 11.58798], [1.484135, 7.63854, 0.004883], [1.468652, 9.331795, 2.332486], [1.463859, 7.626834, 4.635119], [1.466168, 9.31761, 6.960233], [1.463859, 7.626834, 9.285347], [1.468652, 9.331795, 11.58798], [8.783396, 0.03512, 0.004883], [8.776309, 1.71576, 2.36217], [8.806205, 0.001339, 4.653731], [8.802978, 1.700363, 6.960233], [8.806205, 0.001339, 9.266735], [8.776309, 1.71576, 11.558296], [7.327736, 2.552094, 0.004883], [7.331793, 4.236364, 2.32516], [7.333434, 2.548804, 4.653516], [7.342456, 4.24252, 6.960233], [7.333434, 2.548804, 9.26695], [7.331793, 4.236364, 11.595306], [5.871144, 5.074986, 0.004883], [5.871144, 6.747653, 2.36217], [5.871144, 5.081565, 4.653516], [5.871144, 6.778448, 6.960233], [5.871144, 5.081565, 9.26695], [5.871144, 6.747653, 11.558296], [4.41921, 7.594111, 0.004883], [4.380784, 9.310922, 2.368734], [4.40136, 7.630755, 4.653731], [4.415901, 9.331196, 6.960233], [4.40136, 7.630755, 9.266735], [4.380784, 9.310922, 11.551732]]}}, {"cell": "clean Σ13(31-40) tilt boundary", "k_mesh": [4, 3, 2], "energy_eV": -280478.9120762817, "stress_GPa": [[-3.136, -0.0759, -0.1435], [-0.0759, -0.3206, -0.0244], [-0.1435, -0.0244, -0.8672]], "total_site_moment_bohr_magnetons": 0.0, "start_made_by": "relaxation in the learned potential PET-MAD", "start_angstrom": {"symbols": ["Ti", "Ti", "Ti", "Ti", "Ti", "Ti", "Ti", "Ti", "Ti", "Ti", "Ti", "Ti", "Ti", "Ti", "Ti", "Ti", "Ti", "Ti", "Ti", "Ti", "Ti", "Ti", "Ti", "Ti", "Ti", "Ti", "Ti", "Ti", "Ti", "Ti", "Ti", "Ti", "Ti", "Ti", "Ti", "Ti", "Ti", "Ti", "Ti", "Ti", "Ti", "Ti", "Ti", "Ti", "Ti", "Ti", "Ti", "Ti", "Ti", "Ti", "Ti", "Ti", "Ti", "Ti", "Ti", "Ti", "Ti", "Ti", "Ti", "Ti", "Ti", "Ti", "Ti", "Ti", "Ti", "Ti", "Ti", "Ti", "Ti", "Ti", "Ti", "Ti", "Ti", "Ti", "Ti", "Ti", "Ti", "Ti", "Ti", "Ti", "Ti", "Ti", "Ti", "Ti", "Ti", "Ti", "Ti", "Ti", "Ti", "Ti", "Ti", "Ti", "Ti", "Ti", "Ti", "Ti", "Ti", "Ti", "Ti", "Ti", "Ti", "Ti", "Ti", "Ti", "Ti", "Ti", "Ti", "Ti", "Ti", "Ti", "Ti", "Ti"], "cell": [[9.2738, 0.0, 0.0], [0.0, 10.582654, 0.0], [2.086605, -4.938572, 19.524311]], "positions": [[8.28454, 0.054344, 15.128377], [10.50137, 6.194177, 14.885966], [7.538523, 2.852863, 15.818952], [10.363365, -1.494287, 15.483573], [8.005874, 5.680644, 16.382661], [10.213457, 1.228113, 16.4364], [7.984972, -2.030272, 17.153544], [10.044853, 4.093215, 16.814181], [7.900077, 0.761094, 18.014877], [10.309619, -3.689929, 17.655989], [7.80404, 3.67524, 18.53224], [10.24223, -0.876169, 18.376243], [7.956606, -4.107916, 19.294708], [10.191912, 2.090138, 19.084585], [1.199149, 3.616692, 0.462917], [3.434455, 9.814746, 0.252795], [1.148831, 6.582999, 1.17126], [3.587021, 2.03159, 1.015263], [1.081442, 9.396759, 1.891513], [3.490984, 4.945736, 1.532626], [1.346208, 1.613615, 2.733321], [3.40609, 7.737102, 2.393959], [1.177604, 4.478717, 3.111103], [3.385187, 0.026186, 3.164842], [1.027696, 7.201117, 4.06393], [3.852539, 2.853967, 3.72855], [0.889691, -0.487348, 4.661536], [3.106521, 5.652486, 4.419126], [9.22433, 2.667513, 14.161333], [3.19349, -2.632634, 14.402546], [8.777668, 5.357126, 13.477312], [1.925109, 0.89383, 13.749151], [9.54044, -2.452385, 12.815077], [2.073404, 3.833525, 13.125368], [9.078475, 0.382243, 12.218897], [2.203842, 6.518549, 12.106542], [9.113709, 3.333952, 11.418415], [2.378839, -1.214925, 11.834881], [9.151986, 6.068601, 10.530876], [2.144233, 1.670867, 11.042547], [9.231581, -1.655996, 10.125378], [2.240914, 4.457767, 10.149531], [9.150147, 1.249063, 9.397972], [2.15948, 7.362826, 9.422124], [9.246828, 4.035963, 8.504955], [2.239075, -0.361771, 9.016626], [9.012222, 6.921755, 7.712621], [2.277352, 2.372878, 8.129088], [9.187219, -0.811719, 7.44096], [2.312587, 5.324586, 7.328606], [9.317657, 1.873305, 6.422135], [1.850622, 8.159215, 6.732426], [9.465952, 4.813, 5.798351], [2.613393, 0.349703, 6.07019], [8.197571, 8.339464, 5.144956], [2.166732, 3.039317, 5.38617], [3.64764, 0.054344, 15.128377], [5.86447, 6.194177, 14.885966], [2.901623, 2.852863, 15.818952], [5.726465, -1.494287, 15.483573], [3.368974, 5.680644, 16.382661], [5.576557, 1.228113, 16.4364], [3.348072, -2.030272, 17.153544], [5.407953, 4.093215, 16.814181], [3.263177, 0.761094, 18.014877], [5.672719, -3.689929, 17.655989], [3.16714, 3.67524, 18.53224], [5.60533, -0.876169, 18.376243], [3.319706, -4.107916, 19.294708], [5.555012, 2.090138, 19.084585], [5.836049, 3.616692, 0.462917], [8.071355, 9.814746, 0.252795], [5.785731, 6.582999, 1.17126], [8.223921, 2.03159, 1.015263], [5.718342, 9.396759, 1.891513], [8.127884, 4.945736, 1.532626], [5.983108, 1.613615, 2.733321], [8.04299, 7.737102, 2.393959], [5.814504, 4.478717, 3.111103], [8.022087, 0.026186, 3.164842], [5.664596, 7.201117, 4.06393], [8.489439, 2.853967, 3.72855], [5.526591, -0.487348, 4.661536], [7.743421, 5.652486, 4.419126], [4.58743, 2.667513, 14.161333], [7.83039, -2.632634, 14.402546], [4.140768, 5.357126, 13.477312], [6.562009, 0.89383, 13.749151], [4.90354, -2.452385, 12.815077], [6.710304, 3.833525, 13.125368], [4.441575, 0.382243, 12.218897], [6.840742, 6.518549, 12.106542], [4.476809, 3.333952, 11.418415], [7.015739, -1.214925, 11.834881], [4.515086, 6.068601, 10.530876], [6.781133, 1.670867, 11.042547], [4.594681, -1.655996, 10.125378], [6.877814, 4.457767, 10.149531], [4.513247, 1.249063, 9.397972], [6.79638, 7.362826, 9.422124], [4.609928, 4.035963, 8.504955], [6.875975, -0.361771, 9.016626], [4.375322, 6.921755, 7.712621], [6.914252, 2.372878, 8.129088], [4.550319, -0.811719, 7.44096], [6.949487, 5.324586, 7.328606], [4.680757, 1.873305, 6.422135], [6.487522, 8.159215, 6.732426], [4.829052, 4.813, 5.798351], [7.250293, 0.349703, 6.07019], [3.560671, 8.339464, 5.144956], [6.803632, 3.039317, 5.38617]]}, "relaxed_by_dft_angstrom": {"symbols": ["Ti", "Ti", "Ti", "Ti", "Ti", "Ti", "Ti", "Ti", "Ti", "Ti", "Ti", "Ti", "Ti", "Ti", "Ti", "Ti", "Ti", "Ti", "Ti", "Ti", "Ti", "Ti", "Ti", "Ti", "Ti", "Ti", "Ti", "Ti", "Ti", "Ti", "Ti", "Ti", "Ti", "Ti", "Ti", "Ti", "Ti", "Ti", "Ti", "Ti", "Ti", "Ti", "Ti", "Ti", "Ti", "Ti", "Ti", "Ti", "Ti", "Ti", "Ti", "Ti", "Ti", "Ti", "Ti", "Ti", "Ti", "Ti", "Ti", "Ti", "Ti", "Ti", "Ti", "Ti", "Ti", "Ti", "Ti", "Ti", "Ti", "Ti", "Ti", "Ti", "Ti", "Ti", "Ti", "Ti", "Ti", "Ti", "Ti", "Ti", "Ti", "Ti", "Ti", "Ti", "Ti", "Ti", "Ti", "Ti", "Ti", "Ti", "Ti", "Ti", "Ti", "Ti", "Ti", "Ti", "Ti", "Ti", "Ti", "Ti", "Ti", "Ti", "Ti", "Ti", "Ti", "Ti", "Ti", "Ti", "Ti", "Ti", "Ti", "Ti"], "cell": [[9.2738, 0.0, 0.0], [0.0, 10.582654, 0.0], [2.086605, -4.938572, 19.524311]], "positions": [[8.266245, -0.003844, 15.125327], [10.488684, 6.119645, 14.911225], [7.601742, 2.863128, 15.837667], [10.343627, -1.551484, 15.533203], [7.991599, 5.681297, 16.443662], [10.244124, 1.194685, 16.413109], [7.950306, -2.040427, 17.19225], [10.093816, 4.073308, 16.882448], [7.910004, 0.767075, 17.980974], [10.285554, -3.683872, 17.661337], [7.833141, 3.657098, 18.557568], [10.222191, -0.878294, 18.394464], [7.947344, -4.088056, 19.29952], [10.214422, 2.043683, 19.083473], [1.176639, 3.663147, 0.464029], [3.443718, 9.794886, 0.247982], [1.16887, 6.585124, 1.153038], [3.55792, 2.049732, 0.989935], [1.105507, 9.390702, 1.886165], [3.481057, 4.939755, 1.566528], [1.297245, 1.633522, 2.665054], [3.440755, 7.747257, 2.355253], [1.146937, 4.512145, 3.134393], [3.399462, 0.025533, 3.103841], [1.047434, 7.258314, 4.0143], [3.789319, 2.843702, 3.709835], [0.902377, -0.412815, 4.636277], [3.124816, 5.710673, 4.422176], [9.23041, 2.62554, 14.116963], [3.206888, -2.692462, 14.452464], [8.82481, 5.311663, 13.444288], [1.936064, 0.812288, 13.72427], [9.512648, -2.419723, 12.813399], [2.11737, 3.764682, 13.100728], [9.10428, 0.410212, 12.159538], [2.169004, 6.491472, 12.125931], [9.143169, 3.333716, 11.389454], [2.366476, -1.235673, 11.780823], [9.128286, 6.096689, 10.534258], [2.159727, 1.670412, 11.020416], [9.245279, -1.649528, 10.119512], [2.241889, 4.450624, 10.15898], [9.149172, 1.256206, 9.388523], [2.145783, 7.356358, 9.427991], [9.231334, 4.036418, 8.527087], [2.262776, -0.389859, 9.013244], [9.024585, 6.942502, 7.76668], [2.247892, 2.373114, 8.158049], [9.222057, -0.784643, 7.421572], [2.286781, 5.296618, 7.387965], [9.273691, 1.942148, 6.446775], [1.878413, 8.126553, 6.734103], [9.454997, 4.894541, 5.823233], [2.566251, 0.395167, 6.103214], [8.184173, 8.399292, 5.095038], [2.160651, 3.08129, 5.43054], [3.629345, -0.003844, 15.125327], [5.851784, 6.119645, 14.911225], [2.964842, 2.863128, 15.837667], [5.706727, -1.551484, 15.533203], [3.354699, 5.681297, 16.443662], [5.607224, 1.194685, 16.413109], [3.313406, -2.040427, 17.19225], [5.456916, 4.073308, 16.882448], [3.273104, 0.767075, 17.980974], [5.648654, -3.683872, 17.661337], [3.196241, 3.657098, 18.557568], [5.585291, -0.878294, 18.394464], [3.310444, -4.088056, 19.29952], [5.577522, 2.043683, 19.083473], [5.813539, 3.663147, 0.464029], [8.080618, 9.794886, 0.247982], [5.80577, 6.585124, 1.153038], [8.19482, 2.049732, 0.989935], [5.742407, 9.390702, 1.886165], [8.117957, 4.939755, 1.566528], [5.934145, 1.633522, 2.665054], [8.077655, 7.747257, 2.355253], [5.783837, 4.512145, 3.134393], [8.036362, 0.025533, 3.103841], [5.684334, 7.258314, 4.0143], [8.426219, 2.843702, 3.709835], [5.539277, -0.412815, 4.636277], [7.761716, 5.710673, 4.422176], [4.59351, 2.62554, 14.116963], [7.843788, -2.692462, 14.452464], [4.18791, 5.311663, 13.444288], [6.572964, 0.812288, 13.72427], [4.875748, -2.419723, 12.813399], [6.75427, 3.764682, 13.100728], [4.46738, 0.410212, 12.159538], [6.805904, 6.491472, 12.125931], [4.506269, 3.333716, 11.389454], [7.003376, -1.235673, 11.780823], [4.491386, 6.096689, 10.534258], [6.796627, 1.670412, 11.020416], [4.608379, -1.649528, 10.119512], [6.878789, 4.450624, 10.15898], [4.512272, 1.256206, 9.388523], [6.782683, 7.356358, 9.427991], [4.594434, 4.036418, 8.527087], [6.899676, -0.389859, 9.013244], [4.387685, 6.942502, 7.76668], [6.884792, 2.373114, 8.158049], [4.585157, -0.784643, 7.421572], [6.923681, 5.296618, 7.387965], [4.636791, 1.942148, 6.446775], [6.515313, 8.126553, 6.734103], [4.818097, 4.894541, 5.823233], [7.203151, 0.395167, 6.103214], [3.547273, 8.399292, 5.095038], [6.797551, 3.08129, 5.43054]]}}, {"cell": "Σ13(31-40) tilt boundary with one Tl", "site": "in place of one Ti, 0.0 Å from site 17, 12 neighbours at 2.79–3.06 Å and the next at 4.07", "energy_from_the_grain_eV": -0.059, "k_mesh": [4, 3, 2], "energy_eV": -289433.0652053223, "stress_GPa": [[-3.4983, 0.0041, -0.2972], [0.0041, -0.5354, -0.034], [-0.2972, -0.034, -1.1757]], "total_site_moment_bohr_magnetons": 0.0, "start_made_by": "relaxation in the learned potential PET-MAD", "start_angstrom": {"symbols": ["Ti", "Ti", "Ti", "Ti", "Tl", "Ti", "Ti", "Ti", "Ti", "Ti", "Ti", "Ti", "Ti", "Ti", "Ti", "Ti", "Ti", "Ti", "Ti", "Ti", "Ti", "Ti", "Ti", "Ti", "Ti", "Ti", "Ti", "Ti", "Ti", "Ti", "Ti", "Ti", "Ti", "Ti", "Ti", "Ti", "Ti", "Ti", "Ti", "Ti", "Ti", "Ti", "Ti", "Ti", "Ti", "Ti", "Ti", "Ti", "Ti", "Ti", "Ti", "Ti", "Ti", "Ti", "Ti", "Ti", "Ti", "Ti", "Ti", "Ti", "Ti", "Ti", "Ti", "Ti", "Ti", "Ti", "Ti", "Ti", "Ti", "Ti", "Ti", "Ti", "Ti", "Ti", "Ti", "Ti", "Ti", "Ti", "Ti", "Ti", "Ti", "Ti", "Ti", "Ti", "Ti", "Ti", "Ti", "Ti", "Ti", "Ti", "Ti", "Ti", "Ti", "Ti", "Ti", "Ti", "Ti", "Ti", "Ti", "Ti", "Ti", "Ti", "Ti", "Ti", "Ti", "Ti", "Ti", "Ti", "Ti", "Ti", "Ti", "Ti"], "cell": [[9.2738, 0.0, 0.0], [0.0, 10.582654, 0.0], [2.086605, -4.938572, 19.524311]], "positions": [[8.263731, 0.014011, 15.126311], [10.480941, 6.1211, 14.920868], [7.678593, 2.895685, 15.779471], [10.357505, -1.513552, 15.515982], [7.970733, 5.758207, 16.495978], [10.244623, 1.232501, 16.402393], [7.945112, -1.95429, 17.18637], [10.224005, 4.082316, 17.018584], [7.920565, 0.814902, 17.983925], [10.331364, -3.645518, 17.712869], [7.881099, 3.676899, 18.620358], [10.226028, -0.85034, 18.384109], [7.957795, -4.106328, 19.361483], [10.24128, 2.065964, 19.104847], [1.182902, 3.666867, 0.444922], [3.462066, 9.817069, 0.284954], [1.186786, 6.577431, 1.165471], [3.563112, 2.06717, 0.993215], [1.133445, 9.369029, 1.93193], [3.493283, 4.945581, 1.567131], [1.298177, 1.621755, 2.66738], [3.455522, 7.740579, 2.371669], [1.157534, 4.496872, 3.129965], [3.414176, 0.03586, 3.123408], [1.054029, 7.237839, 4.031877], [3.799212, 2.846949, 3.716827], [0.91128, -0.421352, 4.652511], [3.135682, 5.702243, 4.424013], [9.208097, 2.552949, 14.039566], [3.195476, -2.692215, 14.454606], [8.75601, 5.282571, 13.48083], [1.947368, 0.812745, 13.704931], [9.48949, -2.455342, 12.835083], [2.093053, 3.771595, 13.098743], [9.103888, 0.368577, 12.153002], [2.136672, 6.472787, 12.132457], [9.138174, 3.329349, 11.360421], [2.349123, -1.246245, 11.776138], [9.110062, 6.075527, 10.544946], [2.14674, 1.660291, 11.018531], [9.236047, -1.677133, 10.1234], [2.23659, 4.449134, 10.14944], [9.146741, 1.235215, 9.378383], [2.135995, 7.341068, 9.430907], [9.225744, 4.026002, 8.526856], [2.257793, -0.403106, 9.016811], [9.021803, 6.924375, 7.770727], [2.243041, 2.366894, 8.159201], [9.224522, -0.805884, 7.42684], [2.285523, 5.285252, 7.380794], [9.27606, 1.925009, 6.448162], [1.88049, 8.115467, 6.742603], [9.455301, 4.874665, 5.827198], [2.566362, 0.385958, 6.118697], [8.186208, 8.390771, 5.100888], [2.163341, 3.06731, 5.42747], [3.625611, 0.027793, 15.13004], [5.751193, 6.239731, 14.886627], [3.000143, 2.887153, 15.829589], [5.694031, -1.477674, 15.517079], [3.342213, 5.691627, 16.471322], [5.630955, 1.266907, 16.412717], [3.312642, -2.019767, 17.189937], [5.499159, 4.110902, 16.897073], [3.284659, 0.795753, 17.971313], [5.590248, -3.633, 17.701385], [3.260018, 3.656082, 18.579731], [5.589162, -0.833139, 18.386344], [3.315756, -4.079074, 19.324521], [5.605395, 2.074281, 19.100337], [5.82096, 3.658865, 0.436224], [8.134555, 9.790617, 0.306576], [5.821693, 6.584088, 1.161664], [8.196565, 2.067, 1.000492], [5.760824, 9.383916, 1.900781], [8.126942, 4.938195, 1.571701], [5.935651, 1.632445, 2.663799], [8.087407, 7.736632, 2.380933], [5.790952, 4.504467, 3.131339], [8.04811, 0.030744, 3.127219], [5.690237, 7.245932, 4.03365], [8.440768, 2.842396, 3.721958], [5.547037, -0.421167, 4.647274], [7.770318, 5.701789, 4.42731], [4.604584, 2.647847, 14.123305], [7.802477, -2.656688, 14.461308], [4.143013, 5.319599, 13.449381], [6.581525, 0.832683, 13.709251], [4.853148, -2.404819, 12.808287], [6.732058, 3.755778, 13.017671], [4.461264, 0.418103, 12.151985], [6.795988, 6.506034, 12.144062], [4.483505, 3.32355, 11.381696], [6.989071, -1.232315, 11.779239], [4.479318, 6.091989, 10.542931], [6.794961, 1.66922, 11.009363], [4.600132, -1.654494, 10.11598], [6.865133, 4.444724, 10.150238], [4.507066, 1.248149, 9.384931], [6.771839, 7.346813, 9.428625], [4.587527, 4.028424, 8.526414], [6.897572, -0.399485, 9.012344], [4.384369, 6.928897, 7.769023], [6.881729, 2.368171, 8.15323], [4.587878, -0.797298, 7.424689], [6.920602, 5.288154, 7.383554], [4.637913, 1.930553, 6.447641], [6.517457, 8.118128, 6.743043], [4.821176, 4.880248, 5.824252], [7.202533, 0.384926, 6.116979], [3.543499, 8.39543, 5.095441], [6.801653, 3.069641, 5.426973]]}, "relaxed_by_dft_angstrom": {"symbols": ["Ti", "Ti", "Ti", "Ti", "Tl", "Ti", "Ti", "Ti", "Ti", "Ti", "Ti", "Ti", "Ti", "Ti", "Ti", "Ti", "Ti", "Ti", "Ti", "Ti", "Ti", "Ti", "Ti", "Ti", "Ti", "Ti", "Ti", "Ti", "Ti", "Ti", "Ti", "Ti", "Ti", "Ti", "Ti", "Ti", "Ti", "Ti", "Ti", "Ti", "Ti", "Ti", "Ti", "Ti", "Ti", "Ti", "Ti", "Ti", "Ti", "Ti", "Ti", "Ti", "Ti", "Ti", "Ti", "Ti", "Ti", "Ti", "Ti", "Ti", "Ti", "Ti", "Ti", "Ti", "Ti", "Ti", "Ti", "Ti", "Ti", "Ti", "Ti", "Ti", "Ti", "Ti", "Ti", "Ti", "Ti", "Ti", "Ti", "Ti", "Ti", "Ti", "Ti", "Ti", "Ti", "Ti", "Ti", "Ti", "Ti", "Ti", "Ti", "Ti", "Ti", "Ti", "Ti", "Ti", "Ti", "Ti", "Ti", "Ti", "Ti", "Ti", "Ti", "Ti", "Ti", "Ti", "Ti", "Ti", "Ti", "Ti", "Ti", "Ti"], "cell": [[9.2738, 0.0, 0.0], [0.0, 10.582654, 0.0], [2.086605, -4.938572, 19.524311]], "positions": [[8.254779, 0.009859, 15.140053], [10.518536, 6.115054, 14.907795], [7.682551, 2.832268, 15.797155], [10.369877, -1.514246, 15.509408], [7.999547, 5.697108, 16.412004], [10.255562, 1.219783, 16.404992], [7.940619, -1.987488, 17.175356], [10.211316, 4.079948, 17.004616], [7.921524, 0.800232, 17.979176], [10.341186, -3.670506, 17.697867], [7.873188, 3.682723, 18.622323], [10.239986, -0.870131, 18.369378], [7.981052, -4.113013, 19.357883], [10.248054, 2.049875, 19.101854], [1.192453, 3.660086, 0.450021], [3.452126, 9.804224, 0.308192], [1.194014, 6.585044, 1.169712], [3.577526, 2.064679, 0.996787], [1.129893, 9.374641, 1.947428], [3.501332, 4.941079, 1.561577], [1.305723, 1.62381, 2.659207], [3.459496, 7.73803, 2.378481], [1.159459, 4.504257, 3.129376], [3.413321, 0.037323, 3.133595], [1.055896, 7.240395, 4.046195], [3.797194, 2.846532, 3.712097], [0.907785, -0.407674, 4.658554], [3.131313, 5.701308, 4.426993], [9.220244, 2.571661, 14.076799], [3.173113, -2.656991, 14.422284], [8.761783, 5.30028, 13.472413], [1.942676, 0.820656, 13.701242], [9.497249, -2.451011, 12.830203], [2.094183, 3.772075, 13.090561], [9.088856, 0.376033, 12.154882], [2.152629, 6.480723, 12.127467], [9.13629, 3.322336, 11.372417], [2.332192, -1.236573, 11.750371], [9.106236, 6.07863, 10.543955], [2.136655, 1.663751, 11.012592], [9.215881, -1.671042, 10.11668], [2.232794, 4.445825, 10.143872], [9.134891, 1.238281, 9.384387], [2.129414, 7.346459, 9.43211], [9.218522, 4.029622, 8.529372], [2.245988, -0.399387, 9.006284], [9.021907, 6.927678, 7.770268], [2.237383, 2.372223, 8.155368], [9.210674, -0.795242, 7.421169], [2.282812, 5.289955, 7.3835], [9.273136, 1.933476, 6.450273], [1.887426, 8.12105, 6.752448], [9.451603, 4.877463, 5.827804], [2.565344, 0.389758, 6.115288], [8.18228, 8.393907, 5.095684], [2.159582, 3.070159, 5.425704], [3.61205, 0.040935, 15.152904], [5.733333, 6.307964, 14.909159], [2.974386, 2.888811, 15.839175], [5.696288, -1.462431, 15.50615], [3.36116, 5.689351, 16.47883], [5.615096, 1.270879, 16.41695], [3.328245, -2.05073, 17.178591], [5.481268, 4.099238, 16.876473], [3.287634, 0.785114, 17.988784], [5.640016, -3.663059, 17.695196], [3.259861, 3.652719, 18.593873], [5.591615, -0.839222, 18.384563], [3.33172, -4.084436, 19.318196], [5.608342, 2.05948, 19.103757], [5.83093, 3.659634, 0.437041], [8.145943, 9.778851, 0.322592], [5.828577, 6.580032, 1.167277], [8.216852, 2.060486, 1.006836], [5.760488, 9.380999, 1.926158], [8.138798, 4.933462, 1.556305], [5.945187, 1.640953, 2.675295], [8.095142, 7.730222, 2.383704], [5.798874, 4.505248, 3.124931], [8.04898, 0.035183, 3.135257], [5.690751, 7.245922, 4.039906], [8.442647, 2.843023, 3.716795], [5.541776, -0.410476, 4.653028], [7.7684, 5.701476, 4.425275], [4.597833, 2.640953, 14.125392], [7.7861, -2.646363, 14.436049], [4.164274, 5.323318, 13.449024], [6.573291, 0.841459, 13.705757], [4.844963, -2.398796, 12.801326], [6.743189, 3.775721, 13.052261], [4.443045, 0.41023, 12.152543], [6.801307, 6.517641, 12.132815], [4.482103, 3.324438, 11.397692], [6.979376, -1.230099, 11.779194], [4.471742, 6.088433, 10.537572], [6.782426, 1.674883, 11.013367], [4.586396, -1.656977, 10.111555], [6.858535, 4.444039, 10.159815], [4.494972, 1.25236, 9.388501], [6.768705, 7.345079, 9.431357], [4.586473, 4.029274, 8.525], [6.883812, -0.394937, 9.014046], [4.38486, 6.93181, 7.771694], [6.876625, 2.367242, 8.156074], [4.579201, -0.787631, 7.419584], [6.91699, 5.292402, 7.384367], [4.635746, 1.938669, 6.44518], [6.522766, 8.122896, 6.751433], [4.816846, 4.88442, 5.822764], [7.201481, 0.389397, 6.112377], [3.544666, 8.394607, 5.095791], [6.79935, 3.073435, 5.428215]]}}, {"cell": "Σ13(31-40) tilt boundary with one Tl", "site": "in place of one Ti, 0.0 Å from site 14, 12 neighbours at 2.75–3.12 Å and the next at 4.07", "energy_from_the_grain_eV": -0.008, "k_mesh": [4, 3, 2], "energy_eV": -289433.0130697544, "stress_GPa": [[-3.4082, -0.1801, -0.134], [-0.1801, -0.6468, 0.0109], [-0.134, 0.0109, -1.2088]], "total_site_moment_bohr_magnetons": 0.0, "start_made_by": "relaxation in the learned potential PET-MAD", "start_angstrom": {"symbols": ["Ti", "Ti", "Ti", "Ti", "Ti", "Ti", "Ti", "Ti", "Ti", "Ti", "Ti", "Ti", "Ti", "Ti", "Ti", "Ti", "Ti", "Ti", "Ti", "Ti", "Ti", "Ti", "Ti", "Ti", "Ti", "Ti", "Ti", "Ti", "Ti", "Ti", "Ti", "Ti", "Ti", "Tl", "Ti", "Ti", "Ti", "Ti", "Ti", "Ti", "Ti", "Ti", "Ti", "Ti", "Ti", "Ti", "Ti", "Ti", "Ti", "Ti", "Ti", "Ti", "Ti", "Ti", "Ti", "Ti", "Ti", "Ti", "Ti", "Ti", "Ti", "Ti", "Ti", "Ti", "Ti", "Ti", "Ti", "Ti", "Ti", "Ti", "Ti", "Ti", "Ti", "Ti", "Ti", "Ti", "Ti", "Ti", "Ti", "Ti", "Ti", "Ti", "Ti", "Ti", "Ti", "Ti", "Ti", "Ti", "Ti", "Ti", "Ti", "Ti", "Ti", "Ti", "Ti", "Ti", "Ti", "Ti", "Ti", "Ti", "Ti", "Ti", "Ti", "Ti", "Ti", "Ti", "Ti", "Ti", "Ti", "Ti", "Ti", "Ti"], "cell": [[9.2738, 0.0, 0.0], [0.0, 10.582654, 0.0], [2.086605, -4.938572, 19.524311]], "positions": [[8.263713, -0.034152, 15.141157], [10.545575, 6.096697, 14.939751], [7.624515, 2.891668, 15.839493], [10.353767, -1.578782, 15.553867], [8.034861, 5.711388, 16.473047], [10.234339, 1.192003, 16.40417], [7.960158, -2.040455, 17.212455], [10.097266, 4.088638, 16.989587], [7.907524, 0.784261, 17.983699], [10.311672, -3.658851, 17.695105], [7.821194, 3.67062, 18.569833], [10.2244, -0.860409, 18.407459], [7.966065, -4.077494, 19.320658], [10.214892, 2.060914, 19.091307], [1.179092, 3.683953, 0.472068], [3.449284, 9.809153, 0.255916], [1.16805, 6.594037, 1.162302], [3.56425, 2.064801, 1.003773], [1.1113, 9.401497, 1.904433], [3.481772, 4.951797, 1.581496], [1.30136, 1.6499, 2.681139], [3.441046, 7.759205, 2.357387], [1.146511, 4.523073, 3.143186], [3.40334, 0.043214, 3.109219], [1.047403, 7.268712, 4.021817], [3.794199, 2.855846, 3.723182], [0.902188, -0.398751, 4.644863], [3.128481, 5.725246, 4.42693], [9.118735, 2.453525, 14.032589], [3.206399, -2.693639, 14.436521], [8.854131, 5.281015, 13.4667], [1.902498, 0.764153, 13.725579], [9.550896, -2.479345, 12.826415], [2.120847, 3.688654, 13.036478], [9.086549, 0.335943, 12.169758], [2.206786, 6.478456, 12.1173], [9.073359, 3.341013, 11.335904], [2.364527, -1.254993, 11.772713], [9.101333, 6.122383, 10.5006], [2.148327, 1.601767, 11.008298], [9.251221, -1.652737, 10.109428], [2.240797, 4.487616, 10.126303], [9.137244, 1.253249, 9.391822], [2.141535, 7.348898, 9.421599], [9.228517, 4.048604, 8.522121], [2.254833, -0.379351, 8.997713], [9.017919, 6.955701, 7.754248], [2.235641, 2.38269, 8.187184], [9.209388, -0.783346, 7.419325], [2.279842, 5.29669, 7.386279], [9.27228, 1.945632, 6.459555], [1.877972, 8.138658, 6.729555], [9.450303, 4.901353, 5.821215], [2.566562, 0.408872, 6.107934], [8.178094, 8.416937, 5.089949], [2.15727, 3.091115, 5.441475], [3.629987, 0.023486, 15.121871], [5.914394, 6.114569, 14.93114], [2.925372, 2.892375, 15.835676], [5.708081, -1.564206, 15.55935], [3.400342, 5.740211, 16.496383], [5.592483, 1.211908, 16.4155], [3.325505, -2.021937, 17.212952], [5.446131, 4.060478, 16.862569], [3.269531, 0.794559, 17.979331], [5.674838, -3.679627, 17.691842], [3.205365, 3.671373, 18.577303], [5.590702, -0.863395, 18.404678], [3.32413, -4.068787, 19.324166], [5.57728, 2.045152, 19.092373], [5.815513, 3.679856, 0.472146], [8.08467, 9.801278, 0.268187], [5.805412, 6.59416, 1.16132], [8.199816, 2.070127, 1.013789], [5.744458, 9.400747, 1.900662], [8.117322, 4.954813, 1.578539], [5.938115, 1.649615, 2.682369], [8.078407, 7.757372, 2.364199], [5.786476, 4.522327, 3.142266], [8.039425, 0.04257, 3.114463], [5.682539, 7.270184, 4.017943], [8.431162, 2.8549, 3.726636], [5.53673, -0.397004, 4.644644], [7.763685, 5.724625, 4.429146], [4.598378, 2.605584, 14.111747], [7.863266, -2.71099, 14.455522], [4.271593, 5.36875, 13.445082], [6.563217, 0.78162, 13.746774], [4.909157, -2.42308, 12.818809], [6.757403, 3.757034, 13.10149], [4.478111, 0.380192, 12.168936], [6.82183, 6.458948, 12.146238], [4.540443, 3.367513, 11.353292], [7.003523, -1.27257, 11.767689], [4.504377, 6.122564, 10.521292], [6.789787, 1.663577, 11.052674], [4.595829, -1.635755, 10.115143], [6.863995, 4.450803, 10.137226], [4.504951, 1.265972, 9.401316], [6.778961, 7.384024, 9.417643], [4.583991, 4.048892, 8.520767], [6.893728, -0.383049, 9.02691], [4.380909, 6.952839, 7.757133], [6.874865, 2.381138, 8.17963], [4.59193, -0.775059, 7.420808], [6.917051, 5.310306, 7.390536], [4.631315, 1.953244, 6.461119], [6.512035, 8.140436, 6.727517], [4.820426, 4.907827, 5.819107], [7.198024, 0.410384, 6.111908], [3.542542, 8.418127, 5.089752], [6.796976, 3.096244, 5.445884]]}, "relaxed_by_dft_angstrom": {"symbols": ["Ti", "Ti", "Ti", "Ti", "Ti", "Ti", "Ti", "Ti", "Ti", "Ti", "Ti", "Ti", "Ti", "Ti", "Ti", "Ti", "Ti", "Ti", "Ti", "Ti", "Ti", "Ti", "Ti", "Ti", "Ti", "Ti", "Ti", "Ti", "Ti", "Ti", "Ti", "Ti", "Ti", "Tl", "Ti", "Ti", "Ti", "Ti", "Ti", "Ti", "Ti", "Ti", "Ti", "Ti", "Ti", "Ti", "Ti", "Ti", "Ti", "Ti", "Ti", "Ti", "Ti", "Ti", "Ti", "Ti", "Ti", "Ti", "Ti", "Ti", "Ti", "Ti", "Ti", "Ti", "Ti", "Ti", "Ti", "Ti", "Ti", "Ti", "Ti", "Ti", "Ti", "Ti", "Ti", "Ti", "Ti", "Ti", "Ti", "Ti", "Ti", "Ti", "Ti", "Ti", "Ti", "Ti", "Ti", "Ti", "Ti", "Ti", "Ti", "Ti", "Ti", "Ti", "Ti", "Ti", "Ti", "Ti", "Ti", "Ti", "Ti", "Ti", "Ti", "Ti", "Ti", "Ti", "Ti", "Ti", "Ti", "Ti", "Ti", "Ti"], "cell": [[9.2738, 0.0, 0.0], [0.0, 10.582654, 0.0], [2.086605, -4.938572, 19.524311]], "positions": [[8.237777, -0.049697, 15.155634], [10.546044, 6.105797, 14.928616], [7.609814, 2.872396, 15.853057], [10.350721, -1.573245, 15.526879], [8.014645, 5.678547, 16.46488], [10.249362, 1.161302, 16.41158], [7.956791, -2.030601, 17.212026], [10.10939, 4.061243, 16.947733], [7.905566, 0.777133, 18.009373], [10.285237, -3.673023, 17.694425], [7.828081, 3.663623, 18.566087], [10.227794, -0.867799, 18.4061], [7.953616, -4.078644, 19.326585], [10.220635, 2.053494, 19.096887], [1.178141, 3.674458, 0.474695], [3.45021, 9.804961, 0.260766], [1.173032, 6.588455, 1.167267], [3.56014, 2.058157, 1.003091], [1.11507, 9.405317, 1.904173], [3.487654, 4.94396, 1.576322], [1.300279, 1.650025, 2.680732], [3.438093, 7.752142, 2.364704], [1.151047, 4.527817, 3.141273], [3.405129, 0.043307, 3.116439], [1.047873, 7.271868, 4.036874], [3.789121, 2.858598, 3.719168], [0.900494, -0.393715, 4.649194], [3.130327, 5.728724, 4.426977], [9.134339, 2.429444, 14.038012], [3.192471, -2.678571, 14.415113], [8.809347, 5.273679, 13.527325], [1.903626, 0.765001, 13.718566], [9.528224, -2.486586, 12.811627], [2.106039, 3.722247, 13.097287], [9.075713, 0.329924, 12.163981], [2.183488, 6.467292, 12.091677], [9.091685, 3.387566, 11.353631], [2.37453, -1.263671, 11.778375], [9.108089, 6.106157, 10.488668], [2.118198, 1.598066, 11.011357], [9.250193, -1.657688, 10.108208], [2.26001, 4.490731, 10.111544], [9.135795, 1.261114, 9.37683], [2.145043, 7.357551, 9.409942], [9.232968, 4.051694, 8.519742], [2.25576, -0.379912, 9.008289], [9.022472, 6.966543, 7.739274], [2.252069, 2.380825, 8.180734], [9.213554, -0.771648, 7.423812], [2.287385, 5.306726, 7.375613], [9.279959, 1.961098, 6.456614], [1.892707, 8.14625, 6.741926], [9.456427, 4.906542, 5.819314], [2.567452, 0.414478, 6.11104], [8.179182, 8.421479, 5.09234], [2.165792, 3.097638, 5.443662], [3.636934, 0.027451, 15.117], [5.872715, 6.113697, 14.929605], [2.884684, 2.874778, 15.804634], [5.694506, -1.568343, 15.572044], [3.367134, 5.721831, 16.473464], [5.604862, 1.205587, 16.436713], [3.307203, -2.030175, 17.20008], [5.439863, 4.056005, 16.875967], [3.271792, 0.779436, 17.989014], [5.661719, -3.681744, 17.676612], [3.214213, 3.662159, 18.58886], [5.586067, -0.8793, 18.404905], [3.312147, -4.076065, 19.313704], [5.583625, 2.04079, 19.106696], [5.817818, 3.671762, 0.476362], [8.086293, 9.797891, 0.267734], [5.81243, 6.600712, 1.172498], [8.200197, 2.061327, 1.008999], [5.742903, 9.395874, 1.906168], [8.120859, 4.949775, 1.575918], [5.936689, 1.649986, 2.6814], [8.08702, 7.758244, 2.3668], [5.79039, 4.52447, 3.144345], [8.040661, 0.040855, 3.109991], [5.685458, 7.273106, 4.02397], [8.427489, 2.856584, 3.722896], [5.538672, -0.389889, 4.650879], [7.763467, 5.727194, 4.429534], [4.640241, 2.653816, 14.165126], [7.848946, -2.726597, 14.477019], [4.284055, 5.384306, 13.359344], [6.551099, 0.782034, 13.749202], [4.921172, -2.41088, 12.818462], [6.761247, 3.75578, 13.114786], [4.482101, 0.392348, 12.163618], [6.841828, 6.467927, 12.131459], [4.529201, 3.352954, 11.366625], [7.005302, -1.267775, 11.768162], [4.514468, 6.127344, 10.519098], [6.793163, 1.685027, 11.052306], [4.605277, -1.636664, 10.098262], [6.862593, 4.459161, 10.142801], [4.510832, 1.270615, 9.409148], [6.791722, 7.382364, 9.417126], [4.602363, 4.053622, 8.502901], [6.901078, -0.375765, 9.031184], [4.392823, 6.957244, 7.752454], [6.884232, 2.38272, 8.170834], [4.588807, -0.758363, 7.427622], [6.926696, 5.315985, 7.387867], [4.639386, 1.955916, 6.448665], [6.516146, 8.14871, 6.733477], [4.824971, 4.91261, 5.819088], [7.209591, 0.415707, 6.11147], [3.546417, 8.425381, 5.091397], [6.800341, 3.09639, 5.444911]]}}, {"cell": "Σ13(31-40) tilt boundary with one Tl", "site": "in place of one Ti, 0.1 Å from site 16, 12 neighbours at 2.78–3.04 Å and the next at 4.06", "energy_from_the_grain_eV": 0.056, "k_mesh": [4, 3, 2], "energy_eV": -289432.9483660043, "stress_GPa": [[-3.4262, -0.1738, -0.2614], [-0.1738, -0.5598, 0.005], [-0.2614, 0.005, -1.2331]], "total_site_moment_bohr_magnetons": 0.0, "start_made_by": "relaxation in the learned potential PET-MAD", "start_angstrom": {"symbols": ["Ti", "Ti", "Ti", "Ti", "Ti", "Ti", "Ti", "Ti", "Ti", "Ti", "Ti", "Ti", "Ti", "Ti", "Ti", "Ti", "Ti", "Ti", "Ti", "Ti", "Ti", "Ti", "Ti", "Ti", "Ti", "Ti", "Ti", "Ti", "Ti", "Ti", "Ti", "Ti", "Ti", "Ti", "Tl", "Ti", "Ti", "Ti", "Ti", "Ti", "Ti", "Ti", "Ti", "Ti", "Ti", "Ti", "Ti", "Ti", "Ti", "Ti", "Ti", "Ti", "Ti", "Ti", "Ti", "Ti", "Ti", "Ti", "Ti", "Ti", "Ti", "Ti", "Ti", "Ti", "Ti", "Ti", "Ti", "Ti", "Ti", "Ti", "Ti", "Ti", "Ti", "Ti", "Ti", "Ti", "Ti", "Ti", "Ti", "Ti", "Ti", "Ti", "Ti", "Ti", "Ti", "Ti", "Ti", "Ti", "Ti", "Ti", "Ti", "Ti", "Ti", "Ti", "Ti", "Ti", "Ti", "Ti", "Ti", "Ti", "Ti", "Ti", "Ti", "Ti", "Ti", "Ti", "Ti", "Ti", "Ti", "Ti", "Ti", "Ti"], "cell": [[9.2738, 0.0, 0.0], [0.0, 10.582654, 0.0], [2.086605, -4.938572, 19.524311]], "positions": [[8.344434, -0.025041, 15.106405], [10.479148, 6.138355, 14.93073], [7.627558, 2.831537, 15.822189], [10.368961, -1.560297, 15.638335], [7.996426, 5.654291, 16.46267], [10.261838, 1.217019, 16.413745], [7.952908, -2.048428, 17.227307], [10.110462, 4.08162, 16.900408], [7.932182, 0.747376, 17.976558], [10.292252, -3.67732, 17.682706], [7.846105, 3.631026, 18.563221], [10.233288, -0.880176, 18.421107], [7.954881, -4.105735, 19.320959], [10.228518, 2.03704, 19.093858], [1.184124, 3.659654, 0.47761], [3.456254, 9.780579, 0.250393], [1.177105, 6.569549, 1.155401], [3.562777, 2.041998, 0.998571], [1.11036, 9.380294, 1.88804], [3.485404, 4.931179, 1.5883], [1.300518, 1.630095, 2.674772], [3.442856, 7.734854, 2.356713], [1.143474, 4.506917, 3.148442], [3.402577, 0.018764, 3.096394], [1.043208, 7.246328, 4.017881], [3.790115, 2.835928, 3.7198], [0.896958, -0.421599, 4.629068], [3.122185, 5.703999, 4.436622], [9.284047, 2.677394, 14.136961], [3.179969, -2.658699, 14.436584], [8.829494, 5.323725, 13.447208], [2.04928, 0.954321, 13.752812], [9.449195, -2.374705, 12.880134], [2.133077, 3.832252, 13.116994], [9.112592, 0.504346, 12.155074], [2.14711, 6.568267, 12.132367], [9.147928, 3.394741, 11.402844], [2.32269, -1.17882, 11.764143], [9.119924, 6.136835, 10.543685], [2.210845, 1.705959, 10.985059], [9.229563, -1.610965, 10.084254], [2.231784, 4.489341, 10.178666], [9.153354, 1.22388, 9.342528], [2.124791, 7.380288, 9.422378], [9.220085, 4.028263, 8.569708], [2.273423, -0.382249, 8.946792], [9.009681, 6.94369, 7.77175], [2.239807, 2.393971, 8.158102], [9.217251, -0.800651, 7.416432], [2.275388, 5.294201, 7.400939], [9.27522, 1.933446, 6.46525], [1.869854, 8.116192, 6.722788], [9.446541, 4.881265, 5.84635], [2.564196, 0.393617, 6.08172], [8.176352, 8.396299, 5.08339], [2.157682, 3.082042, 5.431067], [3.6837, 0.006979, 15.128099], [5.848935, 6.118857, 14.937288], [2.993127, 2.885461, 15.848649], [5.726577, -1.546034, 15.545537], [3.364165, 5.702057, 16.456597], [5.648367, 1.177667, 16.419682], [3.336785, -2.04479, 17.208911], [5.475478, 4.068574, 16.900003], [3.287521, 0.766798, 17.975712], [5.66337, -3.690457, 17.678519], [3.208118, 3.655429, 18.571008], [5.590485, -0.87735, 18.417327], [3.320356, -4.094442, 19.311105], [5.589404, 2.030768, 19.087567], [5.819487, 3.65529, 0.479401], [8.088771, 9.786534, 0.254649], [5.812779, 6.567608, 1.155561], [8.200044, 2.043773, 1.005913], [5.748152, 9.372426, 1.892508], [8.122027, 4.934515, 1.587974], [5.937223, 1.628094, 2.677905], [8.082903, 7.734632, 2.358207], [5.783449, 4.503715, 3.14802], [8.038185, 0.019572, 3.101983], [5.681125, 7.244884, 4.011709], [8.427123, 2.836956, 3.722937], [5.531907, -0.420587, 4.631603], [7.75836, 5.704754, 4.440749], [4.614025, 2.629154, 14.131791], [7.859286, -2.746283, 14.510292], [4.194462, 5.342411, 13.447499], [6.576728, 0.805488, 13.72955], [4.844613, -2.402381, 12.822781], [6.745082, 3.782984, 13.119642], [4.481163, 0.41562, 12.14877], [6.806021, 6.513309, 12.14833], [4.50244, 3.338464, 11.401825], [6.897758, -1.245493, 11.681307], [4.483431, 6.113392, 10.552999], [6.755621, 1.687504, 10.976223], [4.564545, -1.645916, 10.110033], [6.872146, 4.467679, 10.183788], [4.513084, 1.257568, 9.376489], [6.770698, 7.378445, 9.426793], [4.583793, 4.033232, 8.55897], [6.858514, -0.406133, 8.935991], [4.373497, 6.935135, 7.7753], [6.883587, 2.384576, 8.156657], [4.570098, -0.806037, 7.388363], [6.913728, 5.287206, 7.406457], [4.633881, 1.932425, 6.459103], [6.500943, 8.107392, 6.713556], [4.810641, 4.880251, 5.843126], [7.202099, 0.395171, 6.087911], [3.538619, 8.391108, 5.082574], [6.792082, 3.078491, 5.431781]]}, "relaxed_by_dft_angstrom": {"symbols": ["Ti", "Ti", "Ti", "Ti", "Ti", "Ti", "Ti", "Ti", "Ti", "Ti", "Ti", "Ti", "Ti", "Ti", "Ti", "Ti", "Ti", "Ti", "Ti", "Ti", "Ti", "Ti", "Ti", "Ti", "Ti", "Ti", "Ti", "Ti", "Ti", "Ti", "Ti", "Ti", "Ti", "Ti", "Tl", "Ti", "Ti", "Ti", "Ti", "Ti", "Ti", "Ti", "Ti", "Ti", "Ti", "Ti", "Ti", "Ti", "Ti", "Ti", "Ti", "Ti", "Ti", "Ti", "Ti", "Ti", "Ti", "Ti", "Ti", "Ti", "Ti", "Ti", "Ti", "Ti", "Ti", "Ti", "Ti", "Ti", "Ti", "Ti", "Ti", "Ti", "Ti", "Ti", "Ti", "Ti", "Ti", "Ti", "Ti", "Ti", "Ti", "Ti", "Ti", "Ti", "Ti", "Ti", "Ti", "Ti", "Ti", "Ti", "Ti", "Ti", "Ti", "Ti", "Ti", "Ti", "Ti", "Ti", "Ti", "Ti", "Ti", "Ti", "Ti", "Ti", "Ti", "Ti", "Ti", "Ti", "Ti", "Ti", "Ti", "Ti"], "cell": [[9.2738, 0.0, 0.0], [0.0, 10.582654, 0.0], [2.086605, -4.938572, 19.524311]], "positions": [[8.377099, -0.004311, 15.075127], [10.485124, 6.145852, 14.935977], [7.607263, 2.835611, 15.816865], [10.350262, -1.547454, 15.602399], [8.003617, 5.660004, 16.45165], [10.259694, 1.224782, 16.420475], [7.953957, -2.056091, 17.216785], [10.1113, 4.077007, 16.888176], [7.936114, 0.74169, 17.969472], [10.296936, -3.683186, 17.679927], [7.859898, 3.635282, 18.557732], [10.240291, -0.88694, 18.404205], [7.957837, -4.107125, 19.30984], [10.229955, 2.032032, 19.095959], [1.185483, 3.647521, 0.480052], [3.458422, 9.777225, 0.260711], [1.184414, 6.57444, 1.160872], [3.571318, 2.04261, 1.003712], [1.111599, 9.379359, 1.895991], [3.493206, 4.927987, 1.580021], [1.302772, 1.627341, 2.675548], [3.448977, 7.733513, 2.360884], [1.151794, 4.508547, 3.142786], [3.404371, 0.013368, 3.099617], [1.042988, 7.248325, 4.029699], [3.793516, 2.833228, 3.723416], [0.896617, -0.415848, 4.638553], [3.124342, 5.705964, 4.429331], [9.297575, 2.695967, 14.157223], [3.198479, -2.686558, 14.457674], [8.831676, 5.333356, 13.438193], [2.076788, 1.042028, 13.725983], [9.440692, -2.426882, 12.856736], [2.13268, 3.865458, 13.128273], [9.0822, 0.44839, 12.225781], [2.160767, 6.577331, 12.122287], [9.170647, 3.377455, 11.401022], [2.33082, -1.182497, 11.795456], [9.121227, 6.124315, 10.549808], [2.175937, 1.691653, 10.981448], [9.217003, -1.626463, 10.070707], [2.240527, 4.497776, 10.167116], [9.13949, 1.228204, 9.34594], [2.120697, 7.370703, 9.414747], [9.221646, 4.043489, 8.560668], [2.265421, -0.373559, 8.960278], [9.011643, 6.934816, 7.755133], [2.23511, 2.399563, 8.159268], [9.203804, -0.788026, 7.414315], [2.276597, 5.296565, 7.393096], [9.273595, 1.946654, 6.446163], [1.873327, 8.123796, 6.732986], [9.443401, 4.87679, 5.837532], [2.561951, 0.400045, 6.085617], [8.174116, 8.398902, 5.08986], [2.161147, 3.084362, 5.430108], [3.644687, -0.002284, 15.14628], [5.854675, 6.119999, 14.934716], [2.999429, 2.885495, 15.857144], [5.726985, -1.557796, 15.565029], [3.376395, 5.681401, 16.458447], [5.617387, 1.176301, 16.432321], [3.33483, -2.048662, 17.200178], [5.490705, 4.071516, 16.915607], [3.291614, 0.755558, 18.00158], [5.664449, -3.694977, 17.682813], [3.214499, 3.647642, 18.568393], [5.592345, -0.888419, 18.425648], [3.326769, -4.09575, 19.312738], [5.598423, 2.03335, 19.09116], [5.828647, 3.654331, 0.470501], [8.093889, 9.784823, 0.254738], [5.818718, 6.568354, 1.15513], [8.201854, 2.036585, 1.002043], [5.755049, 9.372498, 1.890734], [8.131818, 4.932539, 1.576987], [5.936971, 1.624597, 2.671878], [8.087657, 7.730891, 2.361206], [5.790195, 4.503484, 3.138189], [8.038372, 0.0187, 3.110293], [5.683134, 7.249397, 4.017072], [8.424236, 2.837529, 3.712426], [5.526392, -0.41145, 4.637025], [7.75573, 5.704796, 4.435854], [4.632205, 2.654289, 14.144781], [7.845974, -2.719271, 14.47506], [4.207236, 5.352878, 13.432261], [6.509756, 0.758601, 13.771101], [4.865486, -2.391454, 12.835605], [6.738685, 3.792899, 13.100424], [4.468925, 0.416799, 12.124571], [6.796506, 6.51466, 12.141888], [4.492469, 3.326581, 11.40908], [6.904444, -1.240752, 11.677189], [4.484614, 6.113303, 10.54388], [6.754883, 1.692993, 11.007456], [4.547894, -1.660534, 10.103108], [6.86798, 4.452336, 10.190431], [4.512756, 1.271164, 9.372678], [6.763599, 7.357221, 9.421392], [4.588293, 4.036685, 8.548098], [6.836313, -0.406583, 8.947939], [4.375641, 6.935872, 7.774066], [6.885585, 2.385431, 8.152488], [4.55463, -0.79864, 7.390641], [6.913484, 5.288288, 7.40265], [4.634365, 1.937392, 6.470033], [6.506476, 8.118801, 6.722717], [4.810348, 4.886467, 5.835357], [7.198392, 0.402418, 6.091057], [3.53914, 8.391351, 5.086861], [6.788449, 3.080488, 5.429061]]}}, {"cell": "clean (10-11) twin boundary", "k_mesh": [4, 6, 1], "energy_eV": -210366.14538684112, "stress_GPa": [[1.9174, 0.0083, -0.1148], [0.0083, -0.379, 0.297], [-0.1148, 0.297, -0.4918]], "total_site_moment_bohr_magnetons": 0.0, "start_made_by": "relaxation in the learned potential PET-MAD", "start_angstrom": {"symbols": ["Ti", "Ti", "Ti", "Ti", "Ti", "Ti", "Ti", "Ti", "Ti", "Ti", "Ti", "Ti", "Ti", "Ti", "Ti", "Ti", "Ti", "Ti", "Ti", "Ti", "Ti", "Ti", "Ti", "Ti", "Ti", "Ti", "Ti", "Ti", "Ti", "Ti", "Ti", "Ti", "Ti", "Ti", "Ti", "Ti", "Ti", "Ti", "Ti", "Ti", "Ti", "Ti", "Ti", "Ti", "Ti", "Ti", "Ti", "Ti", "Ti", "Ti", "Ti", "Ti", "Ti", "Ti", "Ti", "Ti", "Ti", "Ti", "Ti", "Ti", "Ti", "Ti", "Ti", "Ti", "Ti", "Ti", "Ti", "Ti", "Ti", "Ti", "Ti", "Ti", "Ti", "Ti", "Ti", "Ti", "Ti", "Ti", "Ti", "Ti", "Ti", "Ti", "Ti", "Ti"], "cell": [[8.8053, -0.0, 0.0], [-1.46755, 5.287906, 0.0], [-0.073378, 0.969449, 31.313173]], "positions": [[3.486124, 5.436102, 23.640529], [3.490704, 1.723911, 25.576501], [2.013436, 4.234139, 25.853377], [0.542851, 2.951038, 27.968863], [3.483304, 5.728514, 27.950425], [2.016021, 4.259084, 30.094539], [0.551189, 1.717879, 30.318815], [3.560421, 4.540173, 1.024664], [2.095589, 1.998968, 1.24894], [0.628306, 0.529538, 3.393053], [3.568759, 3.307015, 3.374616], [2.098174, 2.023913, 5.490102], [3.556006, 4.534141, 5.766978], [0.625486, 0.82195, 7.702949], [2.029194, 2.969499, 23.308551], [0.556047, 1.35005, 21.420337], [3.504996, 4.187497, 21.060325], [2.030999, 2.549173, 19.199311], [2.048123, 5.394744, 18.825165], [3.50841, 3.748591, 16.974285], [2.059592, 1.309107, 16.595718], [2.052018, 4.948945, 14.74776], [0.6032, 2.509461, 14.369194], [2.063487, 0.863308, 12.518314], [2.080611, 3.708879, 12.144168], [0.606614, 2.070555, 10.283154], [3.555563, 4.908002, 9.923141], [2.082416, 3.288553, 8.034928], [6.421224, 5.436102, 23.640529], [6.425804, 1.723911, 25.576501], [4.948536, 4.234139, 25.853377], [3.477951, 2.951038, 27.968863], [6.418404, 5.728514, 27.950425], [4.951121, 4.259084, 30.094539], [3.486289, 1.717879, 30.318815], [6.495521, 4.540173, 1.024664], [5.030689, 1.998968, 1.24894], [3.563406, 0.529538, 3.393053], [6.503859, 3.307015, 3.374616], [5.033274, 2.023913, 5.490102], [6.491106, 4.534141, 5.766978], [3.560586, 0.82195, 7.702949], [4.964294, 2.969499, 23.308551], [3.491147, 1.35005, 21.420337], [6.440096, 4.187497, 21.060325], [4.966099, 2.549173, 19.199311], [4.983223, 5.394744, 18.825165], [6.44351, 3.748591, 16.974285], [4.994692, 1.309107, 16.595718], [4.987118, 4.948945, 14.74776], [3.5383, 2.509461, 14.369194], [4.998587, 0.863308, 12.518314], [5.015711, 3.708879, 12.144168], [3.541714, 2.070555, 10.283154], [6.490663, 4.908002, 9.923141], [5.017516, 3.288553, 8.034928], [0.551024, 5.436102, 23.640529], [0.555604, 1.723911, 25.576501], [-0.921664, 4.234139, 25.853377], [6.413051, 2.951038, 27.968863], [0.548204, 5.728514, 27.950425], [-0.919079, 4.259084, 30.094539], [6.421389, 1.717879, 30.318815], [0.625321, 4.540173, 1.024664], [7.965789, 1.998968, 1.24894], [6.498506, 0.529538, 3.393053], [0.633659, 3.307015, 3.374616], [7.968374, 2.023913, 5.490102], [0.620906, 4.534141, 5.766978], [6.495686, 0.82195, 7.702949], [7.899394, 2.969499, 23.308551], [6.426247, 1.35005, 21.420337], [0.569896, 4.187497, 21.060325], [7.901199, 2.549173, 19.199311], [-0.886977, 5.394744, 18.825165], [0.57331, 3.748591, 16.974285], [7.929792, 1.309107, 16.595718], [-0.883082, 4.948945, 14.74776], [6.4734, 2.509461, 14.369194], [7.933687, 0.863308, 12.518314], [-0.854489, 3.708879, 12.144168], [6.476814, 2.070555, 10.283154], [0.620463, 4.908002, 9.923141], [-0.852684, 3.288553, 8.034928]]}, "relaxed_by_dft_angstrom": {"symbols": ["Ti", "Ti", "Ti", "Ti", "Ti", "Ti", "Ti", "Ti", "Ti", "Ti", "Ti", "Ti", "Ti", "Ti", "Ti", "Ti", "Ti", "Ti", "Ti", "Ti", "Ti", "Ti", "Ti", "Ti", "Ti", "Ti", "Ti", "Ti", "Ti", "Ti", "Ti", "Ti", "Ti", "Ti", "Ti", "Ti", "Ti", "Ti", "Ti", "Ti", "Ti", "Ti", "Ti", "Ti", "Ti", "Ti", "Ti", "Ti", "Ti", "Ti", "Ti", "Ti", "Ti", "Ti", "Ti", "Ti", "Ti", "Ti", "Ti", "Ti", "Ti", "Ti", "Ti", "Ti", "Ti", "Ti", "Ti", "Ti", "Ti", "Ti", "Ti", "Ti", "Ti", "Ti", "Ti", "Ti", "Ti", "Ti", "Ti", "Ti", "Ti", "Ti", "Ti", "Ti"], "cell": [[8.8053, 0.0, 0.0], [-1.46755, 5.287906, 0.0], [-0.073378, 0.969449, 31.313173]], "positions": [[3.495286, 5.414456, 23.63594], [3.494652, 1.707471, 25.536297], [2.023453, 4.215751, 25.852533], [0.554068, 2.956346, 27.962268], [3.489871, 5.748814, 27.931642], [2.02027, 4.261156, 30.074581], [0.552258, 1.728696, 30.354635], [3.559352, 4.529356, 0.988843], [2.09134, 1.996896, 1.268897], [0.621739, 0.509238, 3.411836], [3.557542, 3.301706, 3.381211], [2.088157, 2.042301, 5.490946], [3.552058, 4.550581, 5.807181], [0.616324, 0.843596, 7.707539], [2.031868, 2.946477, 23.2965], [0.565775, 1.336462, 21.414758], [3.506016, 4.17412, 21.056302], [2.039961, 2.541914, 19.194436], [2.046486, 5.387071, 18.822816], [3.515363, 3.746804, 16.9704], [2.055124, 1.305577, 16.597514], [2.056486, 4.952475, 14.745965], [0.596247, 2.511248, 14.373079], [2.065124, 0.870981, 12.520663], [2.071649, 3.716138, 12.149042], [0.605594, 2.083932, 10.287177], [3.545835, 4.92159, 9.92872], [2.079742, 3.311575, 8.046978], [6.430386, 5.414456, 23.63594], [6.429752, 1.707471, 25.536297], [4.958553, 4.215751, 25.852533], [3.489168, 2.956346, 27.962268], [6.424971, 5.748814, 27.931642], [4.95537, 4.261156, 30.074581], [3.487358, 1.728696, 30.354635], [6.494452, 4.529356, 0.988843], [5.02644, 1.996896, 1.268897], [3.556839, 0.509238, 3.411836], [6.492642, 3.301706, 3.381211], [5.023257, 2.042301, 5.490946], [6.487158, 4.550581, 5.807181], [3.551424, 0.843596, 7.707539], [4.966968, 2.946477, 23.2965], [3.500875, 1.336462, 21.414758], [6.441116, 4.17412, 21.056302], [4.975061, 2.541914, 19.194436], [4.981586, 5.387071, 18.822816], [6.450463, 3.746804, 16.9704], [4.990224, 1.305577, 16.597514], [4.991586, 4.952475, 14.745965], [3.531347, 2.511248, 14.373079], [5.000224, 0.870981, 12.520663], [5.006749, 3.716138, 12.149042], [3.540694, 2.083932, 10.287177], [6.480935, 4.92159, 9.92872], [5.014842, 3.311575, 8.046978], [0.560186, 5.414456, 23.63594], [0.559552, 1.707471, 25.536297], [-0.911647, 4.215751, 25.852533], [6.424268, 2.956346, 27.962268], [0.554771, 5.748814, 27.931642], [-0.91483, 4.261156, 30.074581], [6.422458, 1.728696, 30.354635], [0.624252, 4.529356, 0.988843], [7.96154, 1.996896, 1.268897], [6.491939, 0.509238, 3.411836], [0.622442, 3.301706, 3.381211], [7.958357, 2.042301, 5.490946], [0.616958, 4.550581, 5.807181], [6.486524, 0.843596, 7.707539], [7.902068, 2.946477, 23.2965], [6.435975, 1.336462, 21.414758], [0.570916, 4.17412, 21.056302], [7.910161, 2.541914, 19.194436], [-0.888614, 5.387071, 18.822816], [0.580263, 3.746804, 16.9704], [7.925324, 1.305577, 16.597514], [-0.878614, 4.952475, 14.745965], [6.466447, 2.511248, 14.373079], [7.935324, 0.870981, 12.520663], [-0.863451, 3.716138, 12.149042], [6.475794, 2.083932, 10.287177], [0.610735, 4.92159, 9.92872], [-0.855358, 3.311575, 8.046978]]}}, {"cell": "(10-11) twin boundary with one Tl", "site": "in place of one Ti, 0.1 Å from site 5, with like sites only 2.82 Å apart, 12 neighbours at 2.81–3.04 Å and the next at 4.09", "energy_from_the_grain_eV": -0.159, "k_mesh": [4, 6, 1], "energy_eV": -219320.39746782155, "stress_GPa": [[1.4999, 0.0105, -0.1239], [0.0105, -0.7155, 0.2497], [-0.1239, 0.2497, -0.8767]], "total_site_moment_bohr_magnetons": 0.0, "start_made_by": "relaxation in the learned potential PET-MAD", "start_angstrom": {"symbols": ["Ti", "Ti", "Ti", "Ti", "Ti", "Tl", "Ti", "Ti", "Ti", "Ti", "Ti", "Ti", "Ti", "Ti", "Ti", "Ti", "Ti", "Ti", "Ti", "Ti", "Ti", "Ti", "Ti", "Ti", "Ti", "Ti", "Ti", "Ti", "Ti", "Ti", "Ti", "Ti", "Ti", "Ti", "Ti", "Ti", "Ti", "Ti", "Ti", "Ti", "Ti", "Ti", "Ti", "Ti", "Ti", "Ti", "Ti", "Ti", "Ti", "Ti", "Ti", "Ti", "Ti", "Ti", "Ti", "Ti", "Ti", "Ti", "Ti", "Ti", "Ti", "Ti", "Ti", "Ti", "Ti", "Ti", "Ti", "Ti", "Ti", "Ti", "Ti", "Ti", "Ti", "Ti", "Ti", "Ti", "Ti", "Ti", "Ti", "Ti", "Ti", "Ti", "Ti", "Ti"], "cell": [[8.8053, 0.0, 0.0], [-1.46755, 5.287906, 0.0], [-0.073378, 0.969449, 31.313173]], "positions": [[3.50816, 5.420713, 23.633571], [3.491126, 1.709667, 25.508168], [2.019056, 4.207602, 25.824259], [0.556545, 2.961989, 27.911415], [3.494882, 5.818781, 27.879772], [2.013269, 4.307097, 30.035369], [0.500453, 1.76376, 30.401736], [3.619277, 4.519524, 0.984536], [2.091164, 1.99004, 1.331635], [0.6543, 0.494253, 3.42494], [3.56409, 3.271562, 3.393598], [2.098719, 2.018532, 5.501913], [3.551468, 4.526208, 5.823898], [0.622987, 0.830308, 7.719628], [2.032987, 2.950919, 23.265939], [0.563733, 1.334246, 21.411424], [3.511384, 4.174215, 21.050038], [2.04308, 2.537006, 19.196369], [2.04949, 5.384248, 18.818432], [3.516549, 3.740797, 16.97193], [2.056007, 1.301071, 16.597369], [2.05696, 4.94461, 14.752168], [0.597865, 2.504738, 14.37579], [2.066809, 0.860446, 12.529957], [2.07446, 3.707342, 12.15622], [0.608431, 2.070557, 10.300342], [3.54865, 4.910952, 9.938912], [2.083431, 3.294367, 8.060322], [6.422289, 5.416516, 23.63237], [6.431485, 1.723136, 25.565177], [4.957599, 4.231729, 25.862715], [3.490011, 2.942583, 27.921644], [6.435402, 5.798376, 27.934274], [4.990443, 4.328769, 30.101709], [3.52633, 1.822585, 30.391826], [6.491923, 4.513422, 1.004862], [5.057545, 1.976036, 1.312819], [3.558924, 0.46333, 3.388418], [6.49229, 3.305552, 3.427965], [5.017456, 2.018655, 5.502692], [6.494449, 4.523989, 5.850626], [3.555292, 0.827333, 7.723459], [4.973911, 2.951884, 23.292187], [3.50588, 1.333069, 21.414614], [6.442736, 4.173916, 21.053322], [4.976763, 2.538732, 19.191539], [4.983465, 5.384474, 18.817786], [6.451295, 3.740519, 16.969169], [4.991769, 1.301068, 16.596257], [4.992579, 4.94391, 14.749152], [3.533006, 2.504485, 14.375877], [5.001602, 0.860731, 12.529513], [5.009356, 3.707514, 12.153172], [3.541059, 2.071081, 10.299823], [6.483456, 4.910961, 9.933103], [5.013582, 3.29411, 8.064643], [0.557474, 5.411938, 23.614659], [0.561327, 1.713732, 25.515361], [-0.905275, 4.223701, 25.855109], [6.426727, 3.004864, 27.999256], [0.549724, 5.82244, 27.88933], [-0.947209, 4.313285, 30.116756], [6.448917, 1.817401, 30.410715], [0.575769, 4.577222, 0.975407], [7.948455, 1.978523, 1.353011], [6.482286, 0.486855, 3.456537], [0.622191, 3.289823, 3.395818], [7.967836, 2.021686, 5.502527], [0.620912, 4.529378, 5.82874], [6.486985, 0.831024, 7.714879], [7.899411, 2.951399, 23.287287], [6.436878, 1.336124, 21.407496], [0.569154, 4.173254, 21.041673], [7.909692, 2.538614, 19.190002], [-0.889565, 5.384913, 18.817636], [0.581343, 3.741108, 16.973731], [7.926126, 1.301243, 16.595896], [-0.877505, 4.944865, 14.750543], [6.468503, 2.504509, 14.374105], [7.93633, 0.860412, 12.52684], [-0.861686, 3.707145, 12.153516], [6.478005, 2.070931, 10.297552], [0.614248, 4.908946, 9.939111], [-0.849797, 3.294502, 8.064117]]}, "relaxed_by_dft_angstrom": {"symbols": ["Ti", "Ti", "Ti", "Ti", "Ti", "Tl", "Ti", "Ti", "Ti", "Ti", "Ti", "Ti", "Ti", "Ti", "Ti", "Ti", "Ti", "Ti", "Ti", "Ti", "Ti", "Ti", "Ti", "Ti", "Ti", "Ti", "Ti", "Ti", "Ti", "Ti", "Ti", "Ti", "Ti", "Ti", "Ti", "Ti", "Ti", "Ti", "Ti", "Ti", "Ti", "Ti", "Ti", "Ti", "Ti", "Ti", "Ti", "Ti", "Ti", "Ti", "Ti", "Ti", "Ti", "Ti", "Ti", "Ti", "Ti", "Ti", "Ti", "Ti", "Ti", "Ti", "Ti", "Ti", "Ti", "Ti", "Ti", "Ti", "Ti", "Ti", "Ti", "Ti", "Ti", "Ti", "Ti", "Ti", "Ti", "Ti", "Ti", "Ti", "Ti", "Ti", "Ti", "Ti"], "cell": [[8.8053, 0.0, 0.0], [-1.46755, 5.287906, 0.0], [-0.073378, 0.969449, 31.313173]], "positions": [[3.508364, 5.400113, 23.627891], [3.496394, 1.693784, 25.494687], [2.01562, 4.179164, 25.794764], [0.564193, 2.935428, 27.917315], [3.493048, 5.777425, 27.815755], [2.017948, 4.32298, 30.037248], [0.483886, 1.783981, 30.408989], [3.611068, 4.544059, 1.026695], [2.091818, 2.016358, 1.336844], [0.63656, 0.511944, 3.451249], [3.565455, 3.293725, 3.405102], [2.089045, 2.039785, 5.507319], [3.555398, 4.536839, 5.832682], [0.619997, 0.838854, 7.722697], [2.034105, 2.93384, 23.260478], [0.566272, 1.321961, 21.406587], [3.514296, 4.160547, 21.045614], [2.0456, 2.529941, 19.191648], [2.051514, 5.376685, 18.815375], [3.518543, 3.737008, 16.969746], [2.05671, 1.298055, 16.596259], [2.058082, 4.945247, 14.751114], [0.59713, 2.506016, 14.376423], [2.065637, 0.86494, 12.530797], [2.071402, 3.711382, 12.15709], [0.605251, 2.07786, 10.302734], [3.544395, 4.918563, 9.940964], [2.078244, 3.30313, 8.065695], [6.425402, 5.393567, 23.624764], [6.436953, 1.70707, 25.542313], [4.968117, 4.203461, 25.842569], [3.499432, 2.925101, 27.922615], [6.431958, 5.774451, 27.908382], [4.978701, 4.348056, 30.117292], [3.553057, 1.825265, 30.378209], [6.494208, 4.550909, 1.036683], [5.050588, 1.991521, 1.325194], [3.552092, 0.492365, 3.438532], [6.488444, 3.319968, 3.426241], [5.019884, 2.031036, 5.512772], [6.485053, 4.539158, 5.849873], [3.54956, 0.837516, 7.722619], [4.972818, 2.9317, 23.283511], [3.506277, 1.318378, 21.406509], [6.446553, 4.16132, 21.044867], [4.979073, 2.53072, 19.189157], [4.985088, 5.37612, 18.815599], [6.453395, 3.738344, 16.968159], [4.993302, 1.297742, 16.595336], [4.993171, 4.94538, 14.749348], [3.532289, 2.505901, 14.375812], [4.99945, 0.865312, 12.529693], [5.006213, 3.712426, 12.154889], [3.539373, 2.078346, 10.301866], [6.480451, 4.918348, 9.938039], [5.010996, 3.304345, 8.068574], [0.563033, 5.396801, 23.609122], [0.561118, 1.683077, 25.508269], [-0.906873, 4.181073, 25.847808], [6.424755, 2.972664, 28.011204], [0.562309, 5.785971, 27.832351], [-0.93245, 4.330558, 30.124142], [6.446508, 1.829185, 30.432998], [0.585521, 4.61325, 1.004997], [7.948586, 2.004148, 1.34518], [6.485915, 0.516296, 3.459178], [0.621436, 3.300113, 3.397416], [7.960695, 2.037591, 5.509234], [0.615123, 4.540312, 5.825609], [6.4831, 0.840857, 7.723863], [7.905816, 2.930737, 23.287033], [6.441354, 1.323631, 21.4035], [0.569417, 4.160662, 21.037231], [7.911841, 2.530772, 19.184801], [-0.886831, 5.378555, 18.815458], [0.583276, 3.737527, 16.972043], [7.926868, 1.298915, 16.593352], [-0.87684, 4.944685, 14.75038], [6.466561, 2.505652, 14.374025], [7.936279, 0.864988, 12.529133], [-0.863476, 3.712255, 12.156073], [6.475464, 2.077819, 10.304069], [0.610691, 4.918312, 9.942628], [-0.852583, 3.304004, 8.067699]]}}, {"cell": "(10-11) twin boundary with one Tl", "site": "in place of one Ti, 0.0 Å from site 8, with like sites only 2.88 Å apart, 12 neighbours at 2.87–2.99 Å and the next at 4.13", "energy_from_the_grain_eV": -0.006, "k_mesh": [4, 6, 1], "energy_eV": -219320.24580089148, "stress_GPa": [[1.6324, 0.0131, -0.1005], [0.0131, -0.8635, 0.1464], [-0.1005, 0.1464, -0.8276]], "total_site_moment_bohr_magnetons": 0.0, "start_made_by": "relaxation in the learned potential PET-MAD", "start_angstrom": {"symbols": ["Ti", "Ti", "Ti", "Ti", "Ti", "Ti", "Ti", "Ti", "Ti", "Ti", "Ti", "Ti", "Ti", "Ti", "Ti", "Ti", "Ti", "Ti", "Ti", "Ti", "Ti", "Ti", "Ti", "Ti", "Ti", "Ti", "Ti", "Ti", "Ti", "Ti", "Ti", "Ti", "Ti", "Ti", "Ti", "Ti", "Ti", "Ti", "Ti", "Ti", "Ti", "Ti", "Ti", "Ti", "Ti", "Ti", "Ti", "Ti", "Ti", "Ti", "Ti", "Ti", "Ti", "Ti", "Ti", "Ti", "Ti", "Ti", "Ti", "Ti", "Ti", "Ti", "Ti", "Ti", "Ti", "Ti", "Ti", "Ti", "Ti", "Ti", "Tl", "Ti", "Ti", "Ti", "Ti", "Ti", "Ti", "Ti", "Ti", "Ti", "Ti", "Ti", "Ti", "Ti"], "cell": [[8.8053, 0.0, 0.0], [-1.46755, 5.287906, 0.0], [-0.073378, 0.969449, 31.313173]], "positions": [[3.485786, 5.354026, 23.658876], [3.503598, 1.744306, 25.539401], [2.045215, 4.264615, 25.925736], [0.558574, 2.991225, 27.97341], [3.514033, 5.790012, 27.968439], [2.022578, 4.29204, 30.079574], [0.55465, 1.762912, 30.373006], [3.5656, 4.553969, 0.995492], [2.093066, 2.022834, 1.284909], [0.626889, 0.527955, 3.42001], [3.557322, 3.321529, 3.392514], [2.090374, 2.050924, 5.497665], [3.553474, 4.559929, 5.81264], [0.617713, 0.846244, 7.71298], [2.069263, 2.905215, 23.344098], [0.578841, 1.308594, 21.37123], [3.504853, 4.120048, 21.086837], [2.042824, 2.51514, 19.196715], [2.055538, 5.355478, 18.837791], [3.514945, 3.722, 16.962874], [2.05372, 1.283996, 16.595307], [2.055649, 4.936519, 14.742249], [0.598644, 2.494446, 14.370451], [2.065053, 0.859779, 12.518331], [2.072306, 3.70555, 12.148865], [0.605227, 2.079235, 10.288822], [3.545445, 4.917841, 9.929896], [2.080532, 3.31361, 8.049488], [6.410727, 5.385172, 23.658983], [6.376797, 1.733798, 25.532009], [4.945126, 4.257992, 25.886392], [3.494934, 2.974894, 27.994607], [6.436931, 5.814592, 27.905105], [4.969087, 4.299025, 30.082536], [3.490941, 1.766193, 30.386755], [6.499309, 4.555026, 1.002514], [5.032759, 2.023892, 1.284593], [3.562707, 0.526468, 3.417257], [6.492888, 3.321655, 3.394767], [5.024564, 2.051258, 5.498344], [6.489091, 4.559437, 5.815433], [3.552515, 0.84586, 7.712393], [4.946053, 2.897943, 23.338337], [3.503936, 1.292164, 21.430034], [6.46154, 4.1964, 21.034694], [4.982907, 2.515816, 19.197966], [4.969568, 5.350711, 18.831041], [6.445406, 3.722844, 16.956733], [4.990708, 1.283355, 16.598138], [4.987214, 4.934477, 14.738305], [3.530416, 2.493527, 14.372696], [4.998248, 0.860257, 12.516232], [5.005231, 3.705669, 12.145929], [3.539542, 2.079921, 10.285889], [6.481408, 4.917822, 9.93127], [5.015183, 3.313335, 8.050369], [0.607012, 5.417102, 23.673831], [0.613498, 1.687771, 25.521975], [-0.905183, 4.252362, 25.906242], [6.422505, 3.005155, 27.970461], [0.539896, 5.786441, 27.943648], [-0.91479, 4.29783, 30.082524], [6.431463, 1.767942, 30.370884], [0.62731, 4.55327, 0.998203], [7.965729, 2.024024, 1.281584], [6.496997, 0.527322, 3.420058], [0.620981, 3.322131, 3.393525], [7.960478, 2.050822, 5.49938], [0.61822, 4.560043, 5.813509], [6.487127, 0.846364, 7.71292], [7.912083, 2.939802, 23.288481], [6.434087, 1.266521, 21.389241], [0.551931, 4.170277, 21.00665], [7.909676, 2.489191, 19.148932], [-0.888145, 5.346741, 18.820236], [0.587381, 3.728988, 16.966758], [7.92082, 1.282419, 16.572663], [-0.876606, 4.932941, 14.743544], [6.461242, 2.493647, 14.367255], [7.934575, 0.859637, 12.521037], [-0.86385, 3.705686, 12.148006], [6.476053, 2.079424, 10.288051], [0.611395, 4.917084, 9.93078], [-0.854842, 3.313441, 8.050671]]}, "relaxed_by_dft_angstrom": {"symbols": ["Ti", "Ti", "Ti", "Ti", "Ti", "Ti", "Ti", "Ti", "Ti", "Ti", "Ti", "Ti", "Ti", "Ti", "Ti", "Ti", "Ti", "Ti", "Ti", "Ti", "Ti", "Ti", "Ti", "Ti", "Ti", "Ti", "Ti", "Ti", "Ti", "Ti", "Ti", "Ti", "Ti", "Ti", "Ti", "Ti", "Ti", "Ti", "Ti", "Ti", "Ti", "Ti", "Ti", "Ti", "Ti", "Ti", "Ti", "Ti", "Ti", "Ti", "Ti", "Ti", "Ti", "Ti", "Ti", "Ti", "Ti", "Ti", "Ti", "Ti", "Ti", "Ti", "Ti", "Ti", "Ti", "Ti", "Ti", "Ti", "Ti", "Ti", "Tl", "Ti", "Ti", "Ti", "Ti", "Ti", "Ti", "Ti", "Ti", "Ti", "Ti", "Ti", "Ti", "Ti"], "cell": [[8.8053, 0.0, 0.0], [-1.46755, 5.287906, 0.0], [-0.073378, 0.969449, 31.313173]], "positions": [[3.479986, 5.350603, 23.673819], [3.51252, 1.704644, 25.574492], [2.048962, 4.242287, 25.92524], [0.56159, 2.990651, 27.979471], [3.50156, 5.770452, 27.980764], [2.021182, 4.292592, 30.091264], [0.555709, 1.760678, 30.369128], [3.56541, 4.554782, 1.001714], [2.08876, 2.026512, 1.286207], [0.621161, 0.534117, 3.421579], [3.556872, 3.325981, 3.394012], [2.08717, 2.058486, 5.495972], [3.549843, 4.565604, 5.814043], [0.613775, 0.855017, 7.709498], [2.056896, 2.893804, 23.334722], [0.586278, 1.311573, 21.344793], [3.507838, 4.118745, 21.0812], [2.043655, 2.510382, 19.173922], [2.064611, 5.367476, 18.827833], [3.517716, 3.715228, 16.961469], [2.05634, 1.280369, 16.589245], [2.058962, 4.941769, 14.733865], [0.600991, 2.494945, 14.36375], [2.06581, 0.866122, 12.51315], [2.07016, 3.711675, 12.144098], [0.602855, 2.087062, 10.285819], [3.542355, 4.926528, 9.925511], [2.076493, 3.321332, 8.048121], [6.388252, 5.38164, 23.662144], [6.393471, 1.717008, 25.56097], [4.940505, 4.254321, 25.903101], [3.500793, 2.974288, 27.99821], [6.429982, 5.79106, 27.945249], [4.966798, 4.296648, 30.0952], [3.491676, 1.765422, 30.389284], [6.498756, 4.558427, 1.00399], [5.030338, 2.02501, 1.287587], [3.556295, 0.53247, 3.417736], [6.493121, 3.326265, 3.393854], [5.021236, 2.058273, 5.495041], [6.485094, 4.565176, 5.814805], [3.548588, 0.854459, 7.709076], [4.951111, 2.888821, 23.332526], [3.508321, 1.277912, 21.423748], [6.457767, 4.198307, 21.03353], [4.992368, 2.512604, 19.187326], [4.975088, 5.354469, 18.817808], [6.448268, 3.726128, 16.946773], [4.997147, 1.275674, 16.598453], [4.992551, 4.940769, 14.733817], [3.532583, 2.499267, 14.366334], [4.998035, 0.86685, 12.510388], [5.004278, 3.71331, 12.142239], [3.53811, 2.088348, 10.283458], [6.477671, 4.92607, 9.927684], [5.011607, 3.321457, 8.048106], [0.6283, 5.406119, 23.682301], [0.60275, 1.660213, 25.54464], [-0.904293, 4.24548, 25.925341], [6.423962, 2.997271, 27.980707], [0.553513, 5.775119, 27.967499], [-0.910584, 4.290358, 30.084794], [6.423658, 1.7646, 30.373465], [0.625431, 4.557393, 1.002991], [7.962922, 2.028499, 1.283066], [6.492562, 0.53287, 3.420151], [0.620844, 3.326304, 3.394027], [7.956877, 2.058518, 5.497148], [0.614728, 4.565586, 5.814092], [6.484316, 0.855182, 7.709234], [7.913282, 2.942809, 23.291451], [6.413464, 1.263612, 21.381181], [0.566391, 4.163835, 21.015053], [7.917708, 2.490306, 19.135008], [-0.87898, 5.352472, 18.792357], [0.597436, 3.725702, 16.95127], [7.926509, 1.286112, 16.569613], [-0.87521, 4.933483, 14.737572], [6.459923, 2.496715, 14.361904], [7.934978, 0.86729, 12.515203], [-0.865606, 3.713014, 12.142661], [6.473419, 2.087244, 10.285759], [0.609006, 4.925952, 9.927083], [-0.858082, 3.321926, 8.049268]]}}, {"cell": "(10-11) twin boundary with one Tl", "site": "in place of one Ti, 0.0 Å from site 8, with like sites only 2.86 Å apart, 12 neighbours at 2.88–2.96 Å and the next at 4.13", "energy_from_the_grain_eV": 0.012, "k_mesh": [4, 6, 1], "energy_eV": -219320.22819735587, "stress_GPa": [[1.6273, 0.0117, -0.0991], [0.0117, -0.8711, 0.1503], [-0.0991, 0.1503, -0.7998]], "total_site_moment_bohr_magnetons": 0.0, "start_made_by": "relaxation in the learned potential PET-MAD", "start_angstrom": {"symbols": ["Ti", "Ti", "Ti", "Ti", "Ti", "Ti", "Ti", "Ti", "Ti", "Ti", "Ti", "Ti", "Ti", "Ti", "Ti", "Ti", "Ti", "Ti", "Ti", "Ti", "Ti", "Ti", "Ti", "Ti", "Ti", "Ti", "Ti", "Ti", "Ti", "Ti", "Ti", "Ti", "Ti", "Ti", "Ti", "Ti", "Ti", "Ti", "Ti", "Ti", "Ti", "Ti", "Ti", "Ti", "Ti", "Ti", "Ti", "Ti", "Ti", "Ti", "Ti", "Ti", "Ti", "Ti", "Ti", "Ti", "Ti", "Ti", "Ti", "Ti", "Ti", "Ti", "Ti", "Ti", "Ti", "Ti", "Ti", "Ti", "Ti", "Ti", "Ti", "Tl", "Ti", "Ti", "Ti", "Ti", "Ti", "Ti", "Ti", "Ti", "Ti", "Ti", "Ti", "Ti"], "cell": [[8.8053, 0.0, 0.0], [-1.46755, 5.287906, 0.0], [-0.073378, 0.969449, 31.313173]], "positions": [[3.51662, 5.411491, 23.695404], [3.499885, 1.72451, 25.549429], [2.020544, 4.23858, 25.851941], [0.556293, 2.969525, 27.973907], [3.492822, 5.759289, 27.953965], [2.027275, 4.267516, 30.090711], [0.558614, 1.739006, 30.367995], [3.563472, 4.534605, 1.005699], [2.095796, 2.001704, 1.285083], [0.628623, 0.510227, 3.423554], [3.557334, 3.303609, 3.394724], [2.091066, 2.038345, 5.500714], [3.554555, 4.5464, 5.815831], [0.618099, 0.83705, 7.71331], [2.035551, 2.987543, 23.29178], [0.599193, 1.382438, 21.386736], [3.467012, 4.163002, 21.031968], [2.037458, 2.52458, 19.185622], [2.034322, 5.35519, 18.769672], [3.534953, 3.729815, 16.956788], [2.051158, 1.298009, 16.572265], [2.055679, 4.935238, 14.740741], [0.59213, 2.493158, 14.358141], [2.065453, 0.854834, 12.51941], [2.072507, 3.703626, 12.14489], [0.605369, 2.072704, 10.290508], [3.548501, 4.911135, 9.932161], [2.082121, 3.303138, 8.05398], [6.419318, 5.382131, 23.666547], [6.436052, 1.746927, 25.585022], [4.964226, 4.251725, 25.869897], [3.490523, 2.969064, 27.978689], [6.43564, 5.767126, 27.970287], [4.958279, 4.271011, 30.090162], [3.494651, 1.736925, 30.369391], [6.500907, 4.534375, 1.0025], [5.029857, 2.002239, 1.285752], [3.562781, 0.5102, 3.422886], [6.492519, 3.30465, 3.394167], [5.026003, 2.038117, 5.499472], [6.489729, 4.546497, 5.816447], [3.554207, 0.836271, 7.714275], [4.958118, 2.965851, 23.357853], [3.471402, 1.374992, 21.378448], [6.464279, 4.192869, 21.042857], [4.927822, 2.570798, 19.204846], [4.977911, 5.34757, 18.793052], [6.448621, 3.704935, 16.994534], [4.989559, 1.282933, 16.596323], [4.994222, 4.933742, 14.74643], [3.532175, 2.495145, 14.361206], [5.003381, 0.855299, 12.522585], [5.010773, 3.701676, 12.15088], [3.54221, 2.071861, 10.291189], [6.481718, 4.910881, 9.930136], [5.01577, 3.303659, 8.051266], [0.56913, 5.461357, 23.618064], [0.555001, 1.727856, 25.543434], [-0.898348, 4.246283, 25.856968], [6.428522, 2.97596, 27.992556], [0.563222, 5.762889, 27.957464], [-0.908135, 4.269816, 30.093339], [6.42509, 1.739041, 30.378341], [0.629244, 4.534641, 1.003073], [7.96754, 2.002112, 1.287999], [6.4974, 0.510283, 3.42203], [0.623393, 3.304539, 3.394244], [7.960795, 2.038407, 5.498577], [0.619557, 4.546348, 5.816867], [6.4881, 0.836514, 7.712572], [7.916448, 3.013006, 23.32863], [6.435738, 1.346067, 21.428217], [0.583234, 4.227094, 21.040573], [7.961514, 2.53225, 19.191565], [-0.875836, 5.353966, 18.806515], [0.564362, 3.723538, 16.938396], [7.928843, 1.27262, 16.603242], [-0.881849, 4.93329, 14.738706], [6.468758, 2.493926, 14.381168], [7.931079, 0.856322, 12.517522], [-0.86676, 3.701563, 12.146654], [6.476019, 2.073014, 10.286256], [0.61119, 4.91149, 9.929688], [-0.853825, 3.303909, 8.051284]]}, "relaxed_by_dft_angstrom": {"symbols": ["Ti", "Ti", "Ti", "Ti", "Ti", "Ti", "Ti", "Ti", "Ti", "Ti", "Ti", "Ti", "Ti", "Ti", "Ti", "Ti", "Ti", "Ti", "Ti", "Ti", "Ti", "Ti", "Ti", "Ti", "Ti", "Ti", "Ti", "Ti", "Ti", "Ti", "Ti", "Ti", "Ti", "Ti", "Ti", "Ti", "Ti", "Ti", "Ti", "Ti", "Ti", "Ti", "Ti", "Ti", "Ti", "Ti", "Ti", "Ti", "Ti", "Ti", "Ti", "Ti", "Ti", "Ti", "Ti", "Ti", "Ti", "Ti", "Ti", "Ti", "Ti", "Ti", "Ti", "Ti", "Ti", "Ti", "Ti", "Ti", "Ti", "Ti", "Ti", "Tl", "Ti", "Ti", "Ti", "Ti", "Ti", "Ti", "Ti", "Ti", "Ti", "Ti", "Ti", "Ti"], "cell": [[8.8053, 0.0, 0.0], [-1.46755, 5.287906, 0.0], [-0.073378, 0.969449, 31.313173]], "positions": [[3.509456, 5.417803, 23.68279], [3.499901, 1.730065, 25.574685], [2.023511, 4.22654, 25.855734], [0.558018, 2.975022, 27.966545], [3.485321, 5.759046, 27.97304], [2.022661, 4.265186, 30.09909], [0.555498, 1.735484, 30.367372], [3.562297, 4.535919, 1.005779], [2.092267, 2.002679, 1.285197], [0.623004, 0.514572, 3.424416], [3.560455, 3.306819, 3.393504], [2.089399, 2.044216, 5.497538], [3.551908, 4.550146, 5.816452], [0.615564, 0.842468, 7.710862], [2.039552, 2.991449, 23.296384], [0.589167, 1.384647, 21.396093], [3.453168, 4.16825, 21.020166], [2.033411, 2.526986, 19.169215], [2.032362, 5.352179, 18.76528], [3.52512, 3.723497, 16.953238], [2.053287, 1.290259, 16.571532], [2.056539, 4.924063, 14.743581], [0.59029, 2.488964, 14.359619], [2.06403, 0.857041, 12.514602], [2.070082, 3.70409, 12.14543], [0.604634, 2.07552, 10.289831], [3.546271, 4.915402, 9.929645], [2.079225, 3.309028, 8.051899], [6.427953, 5.381354, 23.664496], [6.433674, 1.737377, 25.607904], [4.957521, 4.236357, 25.897013], [3.492844, 2.971524, 27.979972], [6.433145, 5.757083, 27.969773], [4.960695, 4.266506, 30.092236], [3.491067, 1.734523, 30.375241], [6.501067, 4.53682, 1.004773], [5.028166, 2.00368, 1.284549], [3.558972, 0.515405, 3.423115], [6.495734, 3.307122, 3.392443], [5.02399, 2.044422, 5.496639], [6.48692, 4.550083, 5.815666], [3.551959, 0.841735, 7.711456], [4.954661, 2.95452, 23.387621], [3.487772, 1.374081, 21.387734], [6.493008, 4.196825, 21.035784], [4.935167, 2.579221, 19.204005], [4.986229, 5.353238, 18.773686], [6.450909, 3.704297, 16.979982], [4.985323, 1.273191, 16.595643], [4.99006, 4.932591, 14.74586], [3.535648, 2.490706, 14.363604], [5.003377, 0.854851, 12.517424], [5.007293, 3.701089, 12.149844], [3.539165, 2.075714, 10.29026], [6.478966, 4.917314, 9.928295], [5.013738, 3.309378, 8.050378], [0.569524, 5.454938, 23.628569], [0.555627, 1.740685, 25.547942], [-0.900634, 4.248304, 25.86704], [6.434056, 2.968941, 27.990076], [0.562139, 5.766453, 27.958524], [-0.908981, 4.265904, 30.09347], [6.425415, 1.733434, 30.379442], [0.628074, 4.536162, 1.004333], [7.965996, 2.003244, 1.283024], [6.494147, 0.515044, 3.420815], [0.625474, 3.306931, 3.392753], [7.958825, 2.04491, 5.497184], [0.617472, 4.549397, 5.817781], [6.486093, 0.841974, 7.709977], [7.933769, 3.00245, 23.343377], [6.434342, 1.341372, 21.429677], [0.592676, 4.229331, 21.025575], [7.958659, 2.522607, 19.183112], [-0.860611, 5.348085, 18.789723], [0.577479, 3.724102, 16.935949], [7.93648, 1.257659, 16.590253], [-0.877544, 4.92759, 14.737055], [6.466177, 2.494025, 14.371459], [7.929284, 0.855879, 12.516946], [-0.866579, 3.703344, 12.143926], [6.47326, 2.077612, 10.285627], [0.609688, 4.915914, 9.928022], [-0.857242, 3.309194, 8.051426]]}}, {"cell": "clean Σ7(0001) twist boundary", "k_mesh": [5, 5, 1], "energy_eV": -210364.32520815844, "stress_GPa": [[0.4088, 0.0046, 0.0438], [0.0046, 0.4026, -0.0083], [0.0438, -0.0083, -0.0734]], "total_site_moment_bohr_magnetons": 0.0, "start_made_by": "relaxation in the learned potential PET-MAD", "start_angstrom": {"symbols": ["Ti", "Ti", "Ti", "Ti", "Ti", "Ti", "Ti", "Ti", "Ti", "Ti", "Ti", "Ti", "Ti", "Ti", "Ti", "Ti", "Ti", "Ti", "Ti", "Ti", "Ti", "Ti", "Ti", "Ti", "Ti", "Ti", "Ti", "Ti", "Ti", "Ti", "Ti", "Ti", "Ti", "Ti", "Ti", "Ti", "Ti", "Ti", "Ti", "Ti", "Ti", "Ti", "Ti", "Ti", "Ti", "Ti", "Ti", "Ti", "Ti", "Ti", "Ti", "Ti", "Ti", "Ti", "Ti", "Ti", "Ti", "Ti", "Ti", "Ti", "Ti", "Ti", "Ti", "Ti", "Ti", "Ti", "Ti", "Ti", "Ti", "Ti", "Ti", "Ti", "Ti", "Ti", "Ti", "Ti", "Ti", "Ti", "Ti", "Ti", "Ti", "Ti", "Ti", "Ti"], "cell": [[7.33775, 2.541871, 0.0], [1.46755, 7.625613, 0.0], [-0.807153, 4.109358, 27.962689]], "positions": [[0.026623, 4.550749, 22.176398], [5.825414, 6.242931, 24.492771], [1.443164, 7.153359, 22.154396], [-0.039264, 6.23098, 24.472934], [2.839313, 9.519885, 22.172895], [1.373653, 8.772107, 24.494245], [2.772875, 4.527202, 22.146873], [2.87773, 11.276286, 24.491378], [4.385766, 6.988224, 22.151148], [2.867953, 6.221687, 24.470263], [5.801226, 9.612466, 22.259482], [4.328165, 8.735731, 24.47146], [7.204472, 12.22364, 22.175711], [5.783534, 11.327519, 24.471704], [-0.05712, 4.52746, 26.816563], [8.087363, 9.731562, 1.180415], [1.414667, 7.071048, 26.822029], [0.752149, 2.10999, 1.174958], [2.874695, 9.606024, 26.821847], [2.220345, 4.650887, 1.187647], [4.339095, 12.153985, 26.8162], [3.68633, 7.198532, 1.180938], [4.343913, 7.060491, 26.81604], [3.691148, 2.105037, 1.180778], [5.809898, 9.608135, 26.809331], [5.155548, 4.652999, 1.175131], [7.278094, 12.149033, 26.82202], [6.615577, 7.187975, 1.174949], [2.20483, 8.016091, 3.504207], [8.003621, 9.708273, 5.82058], [2.246709, 2.931503, 3.525274], [0.825771, 2.035382, 5.821267], [3.702078, 5.523291, 3.525518], [2.229017, 4.646557, 5.737496], [5.16229, 8.037336, 3.526715], [3.644477, 7.270799, 5.84583], [5.152513, 2.982736, 3.5056], [5.257368, 9.73182, 5.850105], [6.65659, 5.486916, 3.502733], [5.19093, 4.739137, 5.824083], [8.069507, 8.028043, 3.524044], [6.587079, 7.105664, 5.842582], [1.187914, 5.883676, 19.805427], [6.852117, 8.249996, 17.506863], [4.00826, 4.930708, 19.802612], [2.271343, 4.645324, 17.484077], [0.864103, 8.848567, 19.831449], [6.462654, 11.196822, 17.506618], [3.422934, 7.851151, 19.801925], [1.804136, 7.528878, 17.486944], [6.150036, 6.64869, 19.827175], [4.536603, 6.490963, 17.485551], [3.073543, 10.793614, 19.823926], [-0.062819, 2.831692, 17.508059], [5.809677, 9.610839, 19.71884], [4.107738, 9.386911, 17.505388], [1.18703, 5.976793, 15.156475], [6.843214, 8.282229, 12.840503], [3.912207, 4.888755, 15.156302], [2.230226, 4.648986, 12.827987], [8.110665, 11.428146, 15.162122], [6.428339, 11.178031, 12.840684], [3.492051, 7.798444, 15.161759], [1.814521, 7.558761, 12.834696], [6.215722, 6.700261, 15.162282], [4.538192, 6.460579, 12.835219], [1.601905, 3.080992, 15.156294], [-0.080422, 2.830876, 12.834856], [5.800017, 9.610037, 15.168991], [4.118037, 9.370268, 12.840676], [1.178126, 6.009026, 10.490115], [6.842329, 8.375347, 8.191551], [3.922505, 4.872112, 10.49159], [2.220566, 4.648183, 8.278138], [8.093062, 11.42733, 10.488919], [4.9567, 3.465408, 8.173052], [3.493641, 7.768059, 10.511427], [1.880207, 7.610332, 8.169803], [6.226108, 6.730145, 10.510034], [4.607309, 6.407872, 8.195053], [1.567589, 3.0622, 10.49036], [7.16614, 5.410455, 8.165529], [5.7589, 9.613698, 10.512901], [4.021983, 9.328314, 8.194366]]}, "relaxed_by_dft_angstrom": {"symbols": ["Ti", "Ti", "Ti", "Ti", "Ti", "Ti", "Ti", "Ti", "Ti", "Ti", "Ti", "Ti", "Ti", "Ti", "Ti", "Ti", "Ti", "Ti", "Ti", "Ti", "Ti", "Ti", "Ti", "Ti", "Ti", "Ti", "Ti", "Ti", "Ti", "Ti", "Ti", "Ti", "Ti", "Ti", "Ti", "Ti", "Ti", "Ti", "Ti", "Ti", "Ti", "Ti", "Ti", "Ti", "Ti", "Ti", "Ti", "Ti", "Ti", "Ti", "Ti", "Ti", "Ti", "Ti", "Ti", "Ti", "Ti", "Ti", "Ti", "Ti", "Ti", "Ti", "Ti", "Ti", "Ti", "Ti", "Ti", "Ti", "Ti", "Ti", "Ti", "Ti", "Ti", "Ti", "Ti", "Ti", "Ti", "Ti", "Ti", "Ti", "Ti", "Ti", "Ti", "Ti"], "cell": [[7.33775, 2.541871, 0.0], [1.46755, 7.625613, 0.0], [-0.807153, 4.109358, 27.962689]], "positions": [[0.007538, 4.531087, 22.194856], [5.830472, 6.239214, 24.503041], [1.451933, 7.139139, 22.212168], [-0.025719, 6.205534, 24.46635], [2.840224, 9.545436, 22.193443], [1.378052, 8.770845, 24.504069], [2.784829, 4.533236, 22.210653], [2.882158, 11.272352, 24.502992], [4.376082, 6.989799, 22.211891], [2.869798, 6.218972, 24.490351], [5.806058, 9.609981, 22.290383], [4.308313, 8.737464, 24.465899], [7.233891, 12.211301, 22.194242], [5.804477, 11.345759, 24.466899], [-0.050602, 4.526741, 26.825124], [8.080845, 9.732282, 1.171854], [1.408092, 7.073894, 26.839852], [0.749481, 2.105907, 1.159146], [2.868053, 9.599207, 26.83786], [2.221505, 4.652288, 1.194995], [4.342495, 12.149384, 26.834923], [3.684075, 7.195319, 1.170644], [4.346168, 7.063703, 26.826334], [3.687748, 2.109639, 1.162055], [5.808738, 9.606734, 26.801983], [5.16219, 4.659815, 1.159118], [7.280762, 12.153115, 26.837832], [6.622151, 7.185128, 1.157126], [2.199771, 8.019809, 3.493937], [8.022705, 9.727936, 5.802122], [2.225766, 2.913264, 3.530079], [0.796352, 2.047722, 5.802736], [3.72193, 5.521559, 3.531079], [2.224185, 4.649041, 5.706595], [5.160445, 8.040051, 3.506627], [3.654161, 7.269223, 5.785087], [5.148085, 2.986671, 3.493986], [5.245414, 9.725786, 5.786325], [6.652191, 5.488178, 3.492909], [5.190019, 4.713587, 5.803535], [8.055962, 8.053489, 3.530628], [6.578311, 7.119883, 5.78481], [1.196551, 5.907739, 19.784879], [6.871194, 8.244237, 17.512423], [3.976363, 4.930169, 19.78408], [2.26679, 4.645786, 17.474254], [0.855242, 8.858607, 19.767669], [6.449977, 11.221532, 17.511423], [3.433357, 7.825809, 19.783466], [1.798564, 7.526868, 17.47533], [6.159613, 6.646559, 19.766432], [4.530526, 6.489388, 17.475281], [3.060123, 10.783664, 19.766154], [-0.06554, 2.829856, 17.487971], [5.804268, 9.610326, 19.68794], [4.085717, 9.368309, 17.511972], [1.190667, 5.967999, 15.140462], [6.839576, 8.291023, 12.856516], [3.911244, 4.893536, 15.140491], [2.229669, 4.650717, 12.820639], [8.1058, 11.425136, 15.143399], [6.421177, 11.177827, 12.858508], [3.485732, 7.800195, 15.153199], [1.815423, 7.554941, 12.844989], [6.21482, 6.704081, 15.151989], [4.544511, 6.458828, 12.843779], [1.609066, 3.081195, 15.13847], [-0.075557, 2.833887, 12.853579], [5.800575, 9.608305, 15.176339], [4.118999, 9.365486, 12.856487], [1.159049, 6.014785, 10.484555], [6.833692, 8.351283, 8.212099], [3.944527, 4.890713, 10.485006], [2.225975, 4.648697, 8.309038], [8.095783, 11.429166, 10.509007], [4.970121, 3.475358, 8.230824], [3.499718, 7.769634, 10.521697], [1.87063, 7.612464, 8.230546], [6.23168, 6.732154, 10.521648], [4.596886, 6.433213, 8.213512], [1.580266, 3.03749, 10.485555], [7.175001, 5.400415, 8.229309], [5.763454, 9.613237, 10.522724], [4.05388, 9.328853, 8.212898]]}}, {"cell": "Σ7(0001) twist boundary with one Tl", "site": "in place of one Ti, 0.1 Å from site 3, with like sites only 2.95 Å apart, 12 neighbours at 2.83–3.06 Å and the next at 4.03", "energy_from_the_grain_eV": -0.432, "k_mesh": [5, 5, 1], "energy_eV": -219318.84619905462, "stress_GPa": [[0.1278, 0.0626, -0.3249], [0.0626, 0.2334, 0.0717], [-0.3249, 0.0717, -0.6517]], "total_site_moment_bohr_magnetons": 0.0, "start_made_by": "relaxation in the learned potential PET-MAD", "start_angstrom": {"symbols": ["Ti", "Ti", "Ti", "Ti", "Ti", "Ti", "Ti", "Ti", "Ti", "Ti", "Ti", "Ti", "Ti", "Ti", "Ti", "Ti", "Ti", "Ti", "Ti", "Ti", "Ti", "Ti", "Ti", "Ti", "Ti", "Ti", "Ti", "Ti", "Ti", "Ti", "Ti", "Ti", "Ti", "Ti", "Ti", "Ti", "Ti", "Ti", "Ti", "Ti", "Ti", "Ti", "Ti", "Ti", "Ti", "Ti", "Ti", "Ti", "Tl", "Ti", "Ti", "Ti", "Ti", "Ti", "Ti", "Ti", "Ti", "Ti", "Ti", "Ti", "Ti", "Ti", "Ti", "Ti", "Ti", "Ti", "Ti", "Ti", "Ti", "Ti", "Ti", "Ti", "Ti", "Ti", "Ti", "Ti", "Ti", "Ti", "Ti", "Ti", "Ti", "Ti", "Ti", "Ti"], "cell": [[7.33775, 2.541871, 0.0], [1.46755, 7.625613, 0.0], [-0.807153, 4.109358, 27.962689]], "positions": [[0.070819, 4.528345, 22.152892], [5.926958, 6.207388, 24.534746], [1.510061, 7.100321, 22.243706], [0.054127, 6.176165, 24.488459], [2.930492, 9.57182, 22.317949], [1.444267, 8.732351, 24.50653], [2.858637, 4.45852, 22.285534], [2.948027, 11.267503, 24.547056], [4.497616, 6.993552, 22.345357], [2.938013, 6.216308, 24.502964], [5.958851, 9.626566, 22.327856], [4.396569, 8.745224, 24.493118], [7.317353, 12.238781, 22.161778], [5.899363, 11.352026, 24.489168], [0.016072, 4.517182, 26.855925], [8.133836, 9.721384, 1.190662], [1.476816, 7.055206, 26.864527], [0.804763, 2.098032, 1.180045], [2.930728, 9.580384, 26.871205], [2.280082, 4.641209, 1.214212], [4.417672, 12.136119, 26.862122], [3.741339, 7.183924, 1.192417], [4.415073, 7.050339, 26.859068], [3.742907, 2.099584, 1.181468], [5.876282, 9.598673, 26.825266], [5.218911, 4.646453, 1.178212], [7.354605, 12.135812, 26.859323], [6.677069, 7.17403, 1.173924], [2.241879, 8.007389, 3.506724], [8.051376, 9.705516, 5.796765], [2.268016, 2.900772, 3.54356], [0.822607, 2.042074, 5.81265], [3.771431, 5.512723, 3.549378], [2.266676, 4.634886, 5.714603], [5.202333, 8.032173, 3.520302], [3.684144, 7.265198, 5.793233], [5.187142, 2.973954, 3.514044], [5.274431, 9.711347, 5.813478], [6.692466, 5.473545, 3.5024], [5.230716, 4.697436, 5.82204], [8.104516, 8.03816, 3.537939], [6.620014, 7.113616, 5.773073], [1.092671, 5.871158, 19.734725], [6.817041, 8.286844, 17.470247], [3.863003, 4.873205, 19.794358], [2.176845, 4.619373, 17.459732], [0.689221, 8.919015, 19.680896], [6.359672, 11.234482, 17.511742], [3.383813, 7.803542, 19.848502], [1.720827, 7.56002, 17.421025], [6.156416, 6.675038, 19.740707], [4.450386, 6.485404, 17.453928], [2.955513, 10.797163, 19.791465], [-0.160474, 2.877505, 17.455185], [5.791368, 9.610269, 19.698632], [4.03106, 9.37683, 17.461719], [1.13379, 5.986688, 15.113499], [6.788739, 8.308221, 12.83982], [3.848144, 4.915671, 15.128487], [2.177165, 4.662168, 12.808759], [8.035019, 11.43977, 15.120328], [6.367948, 11.196551, 12.850594], [3.422599, 7.817094, 15.184487], [1.762075, 7.572064, 12.827851], [6.136321, 6.731114, 15.128016], [4.487904, 6.476734, 12.832455], [1.540951, 3.087411, 15.120932], [-0.131991, 2.85306, 12.839669], [5.731753, 9.637517, 15.155627], [4.06248, 9.378508, 12.841227], [1.115586, 6.034179, 10.474694], [6.797831, 8.359223, 8.200651], [3.900452, 4.90653, 10.482195], [2.190177, 4.66568, 8.306941], [8.059077, 11.443647, 10.502979], [4.935703, 3.489928, 8.253594], [3.458252, 7.783395, 10.518225], [1.849104, 7.63262, 8.22305], [6.192663, 6.745948, 10.511561], [4.571831, 6.435935, 8.221532], [1.540914, 3.054956, 10.481899], [7.152351, 5.408003, 8.218002], [5.723028, 9.62449, 10.52225], [4.030606, 9.345641, 8.217076]]}, "relaxed_by_dft_angstrom": {"symbols": ["Ti", "Ti", "Ti", "Ti", "Ti", "Ti", "Ti", "Ti", "Ti", "Ti", "Ti", "Ti", "Ti", "Ti", "Ti", "Ti", "Ti", "Ti", "Ti", "Ti", "Ti", "Ti", "Ti", "Ti", "Ti", "Ti", "Ti", "Ti", "Ti", "Ti", "Ti", "Ti", "Ti", "Ti", "Ti", "Ti", "Ti", "Ti", "Ti", "Ti", "Ti", "Ti", "Ti", "Ti", "Ti", "Ti", "Ti", "Ti", "Tl", "Ti", "Ti", "Ti", "Ti", "Ti", "Ti", "Ti", "Ti", "Ti", "Ti", "Ti", "Ti", "Ti", "Ti", "Ti", "Ti", "Ti", "Ti", "Ti", "Ti", "Ti", "Ti", "Ti", "Ti", "Ti", "Ti", "Ti", "Ti", "Ti", "Ti", "Ti", "Ti", "Ti", "Ti", "Ti"], "cell": [[7.33775, 2.541871, 0.0], [1.46755, 7.625613, 0.0], [-0.807153, 4.109358, 27.962689]], "positions": [[0.10355, 4.509637, 22.12527], [5.945093, 6.196079, 24.532004], [1.532335, 7.082878, 22.230955], [0.073686, 6.157014, 24.50503], [2.96368, 9.555839, 22.2969], [1.4568, 8.717685, 24.502991], [2.920683, 4.439175, 22.340856], [2.945659, 11.258456, 24.550167], [4.539395, 7.000107, 22.302995], [2.962173, 6.230001, 24.504238], [6.015325, 9.613876, 22.329607], [4.434918, 8.751773, 24.489201], [7.317298, 12.231349, 22.186631], [5.930219, 11.320345, 24.513358], [0.023366, 4.510591, 26.856884], [8.138298, 9.721444, 1.188596], [1.483514, 7.053152, 26.863157], [0.813532, 2.092858, 1.184917], [2.944125, 9.573934, 26.867315], [2.283754, 4.638618, 1.212261], [4.421926, 12.134921, 26.863784], [3.749191, 7.178563, 1.188187], [4.43037, 7.047443, 26.852602], [3.749003, 2.096845, 1.181499], [5.893402, 9.588792, 26.838602], [5.222177, 4.641399, 1.180779], [7.373657, 12.133956, 26.86009], [6.68184, 7.173588, 1.176689], [2.245672, 8.007441, 3.50701], [8.056085, 9.712326, 5.802024], [2.272414, 2.905586, 3.539736], [0.828279, 2.044426, 5.809752], [3.771168, 5.512798, 3.545248], [2.264476, 4.641851, 5.714327], [5.201295, 8.03561, 3.524159], [3.688396, 7.270097, 5.791468], [5.190882, 2.974538, 3.513468], [5.278059, 9.718352, 5.808222], [6.696279, 5.47528, 3.501754], [5.227995, 4.704074, 5.821436], [8.103854, 8.040387, 3.537556], [6.618272, 7.117276, 5.778004], [1.052661, 5.883758, 19.720774], [6.777866, 8.314092, 17.432873], [3.816004, 4.874959, 19.847354], [2.162945, 4.620467, 17.445132], [0.662407, 8.959575, 19.724928], [6.33991, 11.245137, 17.483333], [3.341118, 7.845908, 19.886709], [1.688131, 7.590721, 17.421659], [6.100883, 6.725394, 19.745718], [4.402256, 6.449801, 17.46155], [2.910882, 10.79726, 19.789673], [-0.165705, 2.892211, 17.444865], [5.779956, 9.636216, 19.717299], [4.055245, 9.390131, 17.449095], [1.128535, 5.97764, 15.119352], [6.785243, 8.300689, 12.831927], [3.834462, 4.901614, 15.126706], [2.172212, 4.658728, 12.804269], [8.022083, 11.442738, 15.116641], [6.366044, 11.197114, 12.823722], [3.420982, 7.812192, 15.194137], [1.760205, 7.568205, 12.835895], [6.12347, 6.727263, 15.140582], [4.482627, 6.478972, 12.838199], [1.530533, 3.082644, 15.123713], [-0.136741, 2.853669, 12.833394], [5.734862, 9.644945, 15.134841], [4.054013, 9.37327, 12.839694], [1.114138, 6.028407, 10.478109], [6.79727, 8.357819, 8.198161], [3.89842, 4.902424, 10.478893], [2.187426, 4.660517, 8.304383], [8.064416, 11.441278, 10.495469], [4.935844, 3.48985, 8.239568], [3.453826, 7.778409, 10.516944], [1.840378, 7.627549, 8.228438], [6.187059, 6.740368, 10.510049], [4.562538, 6.435923, 8.219538], [1.539006, 3.054719, 10.482772], [7.144705, 5.408463, 8.215302], [5.719968, 9.61988, 10.517046], [4.02271, 9.343308, 8.216506]]}}, {"cell": "Σ7(0001) twist boundary with one Tl", "site": "in place of one Ti, 0.0 Å from site 7, with like sites only 2.86 Å apart, 12 neighbours at 2.94–2.98 Å and the next at 4.12", "energy_from_the_grain_eV": -0.103, "k_mesh": [5, 5, 1], "energy_eV": -219318.51616483947, "stress_GPa": [[0.1856, -0.005, 0.0563], [-0.005, 0.1933, 0.0117], [0.0563, 0.0117, -0.6919]], "total_site_moment_bohr_magnetons": 0.0, "start_made_by": "relaxation in the learned potential PET-MAD", "start_angstrom": {"symbols": ["Ti", "Ti", "Ti", "Ti", "Ti", "Ti", "Ti", "Ti", "Ti", "Ti", "Ti", "Ti", "Ti", "Ti", "Ti", "Ti", "Ti", "Ti", "Ti", "Tl", "Ti", "Ti", "Ti", "Ti", "Ti", "Ti", "Ti", "Ti", "Ti", "Ti", "Ti", "Ti", "Ti", "Ti", "Ti", "Ti", "Ti", "Ti", "Ti", "Ti", "Ti", "Ti", "Ti", "Ti", "Ti", "Ti", "Ti", "Ti", "Ti", "Ti", "Ti", "Ti", "Ti", "Ti", "Ti", "Ti", "Ti", "Ti", "Ti", "Ti", "Ti", "Ti", "Ti", "Ti", "Ti", "Ti", "Ti", "Ti", "Ti", "Ti", "Ti", "Ti", "Ti", "Ti", "Ti", "Ti", "Ti", "Ti", "Ti", "Ti", "Ti", "Ti", "Ti", "Ti"], "cell": [[7.33775, 2.541871, 0.0], [1.46755, 7.625613, 0.0], [-0.807153, 4.109358, 27.962689]], "positions": [[0.008671, 4.536693, 22.183163], [5.837408, 6.233616, 24.481946], [1.454002, 7.140637, 22.203822], [-0.031686, 6.220325, 24.446462], [2.832576, 9.545468, 22.17342], [1.380502, 8.773991, 24.53562], [2.786124, 4.532555, 22.200576], [2.88738, 11.275107, 24.489952], [4.379977, 6.979237, 22.194277], [2.862969, 6.211427, 24.482901], [5.798627, 9.610238, 22.274373], [4.292524, 8.733336, 24.44481], [7.2339, 12.206697, 22.179583], [5.798558, 11.352032, 24.458184], [-0.046446, 4.566769, 26.794831], [8.105801, 9.786868, 1.174105], [1.420323, 7.064425, 26.793487], [0.690444, 2.108337, 1.162697], [2.869838, 9.61883, 26.791149], [2.216253, 4.658341, 1.206558], [4.340605, 12.149561, 26.843091], [3.660405, 7.281229, 1.174071], [4.374293, 7.043043, 26.797674], [3.763585, 2.091654, 1.16646], [5.77339, 9.594552, 26.775054], [5.185157, 4.615643, 1.161655], [7.259012, 12.150349, 26.792764], [6.559347, 7.13156, 1.163385], [2.200203, 8.065407, 3.531228], [8.02718, 9.72946, 5.839402], [2.226079, 2.905281, 3.576786], [0.794722, 2.064864, 5.835257], [3.72342, 5.536376, 3.57779], [2.215894, 4.65501, 5.700271], [5.152296, 8.043492, 3.51305], [3.657819, 7.267323, 5.804812], [5.175004, 2.965138, 3.530964], [5.231268, 9.727388, 5.799152], [6.606287, 5.477758, 3.531621], [5.172992, 4.713814, 5.836778], [8.030468, 8.061226, 3.580599], [6.569072, 7.133475, 5.807624], [1.211271, 5.908367, 19.782892], [6.880653, 8.24201, 17.514305], [3.989859, 4.929693, 19.783253], [2.275718, 4.645299, 17.47566], [0.870779, 8.858597, 19.772208], [6.457976, 11.221162, 17.512016], [3.443548, 7.828489, 19.776608], [1.806427, 7.526622, 17.47663], [6.173603, 6.64212, 19.762318], [4.538332, 6.489595, 17.477044], [3.077875, 10.779518, 19.758004], [-0.057758, 2.827723, 17.489213], [5.818717, 9.606817, 19.68278], [4.095081, 9.367285, 17.511056], [1.198986, 5.968183, 15.147049], [6.845852, 8.289967, 12.870032], [3.919462, 4.894491, 15.147405], [2.236588, 4.648743, 12.832782], [8.114834, 11.426155, 15.150529], [6.427866, 11.177441, 12.870509], [3.494198, 7.800581, 15.158581], [1.821005, 7.553381, 12.858748], [6.222708, 6.704469, 15.15823], [4.550221, 6.457124, 12.856243], [1.617564, 3.082362, 15.144374], [-0.067781, 2.831975, 12.865889], [5.809867, 9.609251, 15.182129], [4.125391, 9.365088, 12.868833], [1.168338, 6.010788, 10.502453], [6.841833, 8.34547, 8.244671], [3.948627, 4.888945, 10.49939], [2.232896, 4.645547, 8.321482], [8.100864, 11.427176, 10.52649], [4.978844, 3.467432, 8.251282], [3.506204, 7.770818, 10.540229], [1.877453, 7.607202, 8.261781], [6.237435, 6.730622, 10.54022], [4.600728, 6.434407, 8.237787], [1.586329, 3.038772, 10.499948], [7.176315, 5.397846, 8.255761], [5.769731, 9.612497, 10.539131], [4.062205, 9.326042, 8.237605]]}, "relaxed_by_dft_angstrom": {"symbols": ["Ti", "Ti", "Ti", "Ti", "Ti", "Ti", "Ti", "Ti", "Ti", "Ti", "Ti", "Ti", "Ti", "Ti", "Ti", "Ti", "Ti", "Ti", "Ti", "Tl", "Ti", "Ti", "Ti", "Ti", "Ti", "Ti", "Ti", "Ti", "Ti", "Ti", "Ti", "Ti", "Ti", "Ti", "Ti", "Ti", "Ti", "Ti", "Ti", "Ti", "Ti", "Ti", "Ti", "Ti", "Ti", "Ti", "Ti", "Ti", "Ti", "Ti", "Ti", "Ti", "Ti", "Ti", "Ti", "Ti", "Ti", "Ti", "Ti", "Ti", "Ti", "Ti", "Ti", "Ti", "Ti", "Ti", "Ti", "Ti", "Ti", "Ti", "Ti", "Ti", "Ti", "Ti", "Ti", "Ti", "Ti", "Ti", "Ti", "Ti", "Ti", "Ti", "Ti", "Ti"], "cell": [[7.33775, 2.541871, 0.0], [1.46755, 7.625613, 0.0], [-0.807153, 4.109358, 27.962689]], "positions": [[0.008438, 4.533956, 22.171617], [5.840362, 6.235993, 24.476153], [1.450593, 7.142905, 22.203452], [-0.02353, 6.216322, 24.440601], [2.831258, 9.545001, 22.177422], [1.375449, 8.767756, 24.54039], [2.779218, 4.533485, 22.182576], [2.891356, 11.269471, 24.480922], [4.373149, 6.979281, 22.191364], [2.862588, 6.215094, 24.46625], [5.797749, 9.607726, 22.268863], [4.300294, 8.733384, 24.439813], [7.234369, 12.202569, 22.181517], [5.803425, 11.35711, 24.445126], [-0.04694, 4.558226, 26.772832], [8.105745, 9.764804, 1.177622], [1.414274, 7.052972, 26.795477], [0.70663, 2.115265, 1.164599], [2.885058, 9.613171, 26.790661], [2.215166, 4.653407, 1.220912], [4.340269, 12.147473, 26.799747], [3.661653, 7.258315, 1.16807], [4.372778, 7.046861, 26.77481], [3.747031, 2.096399, 1.158096], [5.780803, 9.594649, 26.746342], [5.168742, 4.620383, 1.162211], [7.257629, 12.160164, 26.792156], [6.572902, 7.141476, 1.154704], [2.198999, 8.065865, 3.545127], [8.029957, 9.737101, 5.848982], [2.2233, 2.895574, 3.588045], [0.784504, 2.063674, 5.844668], [3.733463, 5.540703, 3.586281], [2.218239, 4.656161, 5.720207], [5.154121, 8.043963, 3.52233], [3.660359, 7.286695, 5.8124], [5.179321, 2.965752, 3.543477], [5.244692, 9.718011, 5.807425], [6.607403, 5.474883, 3.538971], [5.179574, 4.709412, 5.843811], [8.029502, 8.068811, 3.588064], [6.556331, 7.127736, 5.809806], [1.206176, 5.911419, 19.783786], [6.88089, 8.243424, 17.510334], [3.985057, 4.930188, 19.775411], [2.275223, 4.646135, 17.474254], [0.864482, 8.86213, 19.770797], [6.460098, 11.221486, 17.509772], [3.443264, 7.832238, 19.777201], [1.805476, 7.527371, 17.479664], [6.168018, 6.646604, 19.757342], [4.537921, 6.491973, 17.474631], [3.068693, 10.78517, 19.760401], [-0.058506, 2.82758, 17.492482], [5.813857, 9.612066, 19.680741], [4.095266, 9.369757, 17.509683], [1.19883, 5.968618, 15.149734], [6.846394, 8.289955, 12.870143], [3.919235, 4.892732, 15.148026], [2.236551, 4.649436, 12.83713], [8.113761, 11.423811, 15.152705], [6.42781, 11.176713, 12.872216], [3.49217, 7.799759, 15.160512], [1.823729, 7.553876, 12.859866], [6.221813, 6.703679, 15.159221], [4.551154, 6.458397, 12.857103], [1.616317, 3.081701, 15.147197], [-0.068595, 2.833866, 12.868657], [5.808703, 9.607918, 15.1839], [4.126488, 9.365447, 12.869672], [1.167812, 6.009719, 10.507858], [6.841291, 8.345248, 8.242646], [3.94837, 4.889781, 10.506906], [2.233434, 4.646546, 8.33057], [8.101042, 11.42795, 10.530576], [4.979725, 3.474509, 8.259812], [3.506608, 7.769891, 10.541096], [1.873198, 7.60975, 8.266025], [6.238566, 6.730413, 10.540728], [4.599795, 6.434501, 8.24092], [1.589421, 3.038197, 10.50716], [7.18149, 5.395308, 8.264094], [5.771397, 9.612971, 10.540762], [4.064237, 9.328413, 8.239321]]}}, {"cell": "Σ7(0001) twist boundary with one Tl", "site": "in place of one Ti, 0.0 Å from site 5, 12 neighbours at 2.91–2.97 Å and the next at 4.08", "energy_from_the_grain_eV": 0.036, "k_mesh": [5, 5, 1], "energy_eV": -219318.3814992779, "stress_GPa": [[0.1865, 0.0093, 0.0278], [0.0093, 0.1789, -0.0051], [0.0278, -0.0051, -0.53]], "total_site_moment_bohr_magnetons": 0.0, "start_made_by": "relaxation in the learned potential PET-MAD", "start_angstrom": {"symbols": ["Ti", "Ti", "Ti", "Ti", "Ti", "Ti", "Ti", "Ti", "Ti", "Tl", "Ti", "Ti", "Ti", "Ti", "Ti", "Ti", "Ti", "Ti", "Ti", "Ti", "Ti", "Ti", "Ti", "Ti", "Ti", "Ti", "Ti", "Ti", "Ti", "Ti", "Ti", "Ti", "Ti", "Ti", "Ti", "Ti", "Ti", "Ti", "Ti", "Ti", "Ti", "Ti", "Ti", "Ti", "Ti", "Ti", "Ti", "Ti", "Ti", "Ti", "Ti", "Ti", "Ti", "Ti", "Ti", "Ti", "Ti", "Ti", "Ti", "Ti", "Ti", "Ti", "Ti", "Ti", "Ti", "Ti", "Ti", "Ti", "Ti", "Ti", "Ti", "Ti", "Ti", "Ti", "Ti", "Ti", "Ti", "Ti", "Ti", "Ti", "Ti", "Ti", "Ti", "Ti"], "cell": [[7.33775, 2.541871, 0.0], [1.46755, 7.625613, 0.0], [-0.807153, 4.109358, 27.962689]], "positions": [[-0.029738, 4.512165, 22.168927], [5.854836, 6.19056, 24.517055], [1.444874, 7.181657, 22.163954], [-0.09273, 6.155054, 24.471833], [2.843111, 9.588849, 22.158731], [1.412956, 8.820803, 24.516723], [2.757435, 4.503386, 22.163796], [2.827201, 11.280867, 24.51602], [4.422878, 6.980163, 22.164191], [2.872736, 6.222982, 24.494066], [5.808941, 9.613034, 22.275153], [4.298769, 8.828928, 24.471012], [7.272878, 12.188716, 22.167536], [5.885774, 11.313836, 24.475111], [-0.090196, 4.516205, 26.863995], [8.065075, 9.732184, 1.203276], [1.387075, 7.068744, 26.886847], [0.741013, 2.118456, 1.181946], [2.873748, 9.643, 26.873927], [2.230336, 4.654383, 1.226218], [4.359845, 12.143551, 26.883471], [3.680432, 7.215947, 1.202414], [4.343827, 7.089377, 26.873983], [3.684392, 2.11782, 1.140283], [5.805696, 9.61045, 26.800183], [5.166682, 4.668614, 1.183369], [7.308178, 12.131899, 26.876103], [6.617038, 7.184365, 1.180617], [2.193131, 8.02429, 3.517869], [8.020889, 9.73328, 5.821477], [2.224268, 2.914529, 3.552367], [0.796317, 2.053545, 5.817769], [3.722459, 5.530388, 3.554379], [2.222004, 4.653133, 5.723089], [5.161486, 8.04832, 3.529778], [3.65326, 7.272378, 5.803706], [5.142185, 2.993737, 3.517856], [5.24052, 9.731674, 5.795024], [6.650064, 5.494062, 3.513566], [5.188699, 4.716028, 5.820533], [8.054164, 8.055893, 3.554295], [6.572355, 7.123748, 5.805046], [1.218485, 5.888763, 19.798195], [6.883987, 8.245892, 17.50734], [3.988861, 4.952151, 19.797223], [2.274084, 4.644082, 17.45963], [0.846106, 8.839027, 19.7457], [6.444412, 11.224306, 17.504729], [3.414534, 7.821113, 19.796435], [1.80055, 7.522503, 17.461989], [6.159263, 6.66359, 19.745777], [4.532402, 6.490557, 17.462281], [3.095993, 10.776571, 19.738294], [-0.061969, 2.827059, 17.469593], [5.811658, 9.605484, 19.679596], [4.090437, 9.355508, 17.504607], [1.196111, 5.965547, 15.137504], [6.843734, 8.289084, 12.859021], [3.917254, 4.894444, 15.137684], [2.234583, 4.646895, 12.821143], [8.109552, 11.42466, 15.140086], [6.425552, 11.174692, 12.859813], [3.489415, 7.798976, 15.15001], [1.81969, 7.55224, 12.847022], [6.220582, 6.704995, 15.14876], [4.549052, 6.455788, 12.844663], [1.615483, 3.078856, 15.134609], [-0.070252, 2.83076, 12.853979], [5.80609, 9.607619, 15.173007], [4.123884, 9.362806, 12.857985], [1.165619, 6.010812, 10.493057], [6.842781, 8.346258, 8.228328], [3.950434, 4.888295, 10.490482], [2.233482, 4.643643, 8.318308], [8.100242, 11.425581, 10.515234], [4.978726, 3.468176, 8.238313], [3.505854, 7.767931, 10.528608], [1.876863, 7.604748, 8.247822], [6.237846, 6.729683, 10.528455], [4.603285, 6.430181, 8.222074], [1.585613, 3.034192, 10.490682], [7.178938, 5.396109, 8.241123], [5.768107, 9.611074, 10.527162], [4.060697, 9.322951, 8.221136]]}, "relaxed_by_dft_angstrom": {"symbols": ["Ti", "Ti", "Ti", "Ti", "Ti", "Ti", "Ti", "Ti", "Ti", "Tl", "Ti", "Ti", "Ti", "Ti", "Ti", "Ti", "Ti", "Ti", "Ti", "Ti", "Ti", "Ti", "Ti", "Ti", "Ti", "Ti", "Ti", "Ti", "Ti", "Ti", "Ti", "Ti", "Ti", "Ti", "Ti", "Ti", "Ti", "Ti", "Ti", "Ti", "Ti", "Ti", "Ti", "Ti", "Ti", "Ti", "Ti", "Ti", "Ti", "Ti", "Ti", "Ti", "Ti", "Ti", "Ti", "Ti", "Ti", "Ti", "Ti", "Ti", "Ti", "Ti", "Ti", "Ti", "Ti", "Ti", "Ti", "Ti", "Ti", "Ti", "Ti", "Ti", "Ti", "Ti", "Ti", "Ti", "Ti", "Ti", "Ti", "Ti", "Ti", "Ti", "Ti", "Ti"], "cell": [[7.33775, 2.541871, 0.0], [1.46755, 7.625613, 0.0], [-0.807153, 4.109358, 27.962689]], "positions": [[-0.007021, 4.520097, 22.14591], [5.846191, 6.205801, 24.517355], [1.427273, 7.188701, 22.159217], [-0.083971, 6.170561, 24.457001], [2.835252, 9.565333, 22.145899], [1.403492, 8.804461, 24.521744], [2.752975, 4.490701, 22.154887], [2.841811, 11.279609, 24.51603], [4.429264, 6.985606, 22.15413], [2.871812, 6.220747, 24.495157], [5.80459, 9.611872, 22.246854], [4.307487, 8.808531, 24.458044], [7.251789, 12.206977, 22.147751], [5.866647, 11.31315, 24.458782], [-0.085193, 4.518124, 26.870882], [8.072931, 9.72971, 1.203449], [1.388908, 7.071771, 26.889173], [0.735426, 2.108323, 1.185961], [2.876882, 9.639901, 26.883573], [2.228843, 4.656257, 1.225696], [4.364225, 12.138257, 26.883752], [3.678128, 7.207192, 1.199855], [4.351373, 7.094716, 26.873975], [3.688574, 2.1147, 1.151077], [5.811766, 9.612711, 26.826065], [5.167775, 4.674659, 1.186909], [7.309174, 12.133772, 26.884273], [6.629535, 7.176527, 1.18508], [2.196014, 8.02527, 3.521686], [8.020596, 9.734889, 5.826042], [2.224324, 2.915451, 3.552904], [0.793945, 2.053856, 5.826048], [3.719518, 5.527959, 3.554777], [2.21818, 4.654448, 5.72602], [5.162048, 8.045369, 3.535071], [3.652026, 7.27662, 5.802801], [5.143264, 2.99393, 3.518099], [5.244894, 9.729261, 5.799351], [6.653033, 5.494207, 3.526199], [5.180957, 4.718694, 5.823794], [8.052876, 8.059412, 3.557673], [6.570756, 7.125533, 5.805318], [1.210068, 5.903223, 19.788673], [6.88396, 8.246546, 17.499442], [3.980166, 4.937559, 19.787385], [2.278653, 4.646877, 17.462412], [0.865478, 8.844761, 19.759216], [6.44817, 11.224232, 17.498656], [3.428785, 7.820849, 19.784169], [1.802603, 7.519066, 17.464407], [6.147832, 6.646084, 19.756032], [4.530284, 6.491693, 17.463841], [3.067961, 10.795999, 19.756323], [-0.061361, 2.827962, 17.479318], [5.807366, 9.610265, 19.675616], [4.090822, 9.358925, 17.498812], [1.197175, 5.963324, 15.136837], [6.844574, 8.28693, 12.857456], [3.918874, 4.890942, 15.136764], [2.236689, 4.646145, 12.823251], [8.110418, 11.418086, 15.144261], [6.428331, 11.174199, 12.859232], [3.488819, 7.797436, 15.149036], [1.822093, 7.552123, 12.847411], [6.218032, 6.703356, 15.152572], [4.551403, 6.456708, 12.845653], [1.61768, 3.078687, 15.139204], [-0.069575, 2.831959, 12.858262], [5.806811, 9.605137, 15.174657], [4.12511, 9.363854, 12.85705], [1.166958, 6.010904, 10.493469], [6.842039, 8.348258, 8.224252], [3.950269, 4.886873, 10.493487], [2.232372, 4.644937, 8.319113], [8.101233, 11.426072, 10.512966], [4.98048, 3.472312, 8.239639], [3.506993, 7.766356, 10.528142], [1.875179, 7.612514, 8.2432], [6.237477, 6.728759, 10.528569], [4.599583, 6.430998, 8.222672], [1.58601, 3.035088, 10.494381], [7.178975, 5.396355, 8.246125], [5.769874, 9.611759, 10.528408], [4.059851, 9.326824, 8.22032]]}}], "run_times": ["r²SCAN lattice constants in the DFT code (2 atoms): 86 s on 16 vCPUs (Intel Xeon).", "r²SCAN equation of state in the DFT code (2 atoms): 23 s on 16 vCPUs (Intel Xeon).", "vibrations with the learned potential PET-MAD (96 atoms): 45 s on 16 vCPUs (AMD EPYC).", "search for sites, and vibrations, with the learned potential PET-MAD, 4 runs (84 to 112 atoms): 74 to 344 s each on 16 vCPUs (AMD EPYC).", "r²SCAN relaxation, 14 runs (84 to 112 atoms): 31 to 1,216 s each on 16 vCPUs (AMD EPYC, Intel Xeon).", "search for the boundary's structure with the learned potential PET-MAD, 3 runs (84 to 112 atoms): 113 to 236 s each on 16 vCPUs (AMD EPYC, Intel Xeon)."]}